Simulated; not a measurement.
{"series": "The resistance that Cl adds to conductors' grain boundaries", "what_changes": "the conductor and its boundary, and with them the coverage, which is the calculated one nearest 3 guests per nm²", "about": "These values are gathered from the members' own records, and the series may have further members that aren't given here. A pair of members is compared in the methods that have both. The methods disagree on it if two put it in opposite orders, each by more than any stated margin, and it's otherwise too close to tell if one is within that margin. Signs are counted likewise. A percentage is null where the mean size is within the margin. Agreement between methods doesn't show that they're right.", "quantities": [{"quantity": "the added specific resistance, in fΩ m²", "methods_and_checks": [{"for": ["Cl at the Σ11 (113)[1-10] symmetric tilt boundary of Cu (fcc), 3.14 per nm²", "Cl at the Σ11 (332)[1-10] symmetric tilt boundary of Cu (fcc), 3.34 per nm²", "Cl at the Σ13 (320)[001] symmetric tilt boundary of Cu (fcc), 4.34 per nm²", "Cl at the Σ13 (431)[-111] symmetric tilt boundary of Cu (fcc), 3.07 per nm²", "Cl at the Σ13 (510)[001] symmetric tilt boundary of Cu (fcc), 3.07 per nm²", "Cl at the Σ17 (410)[001] symmetric tilt boundary of Cu (fcc), 3.79 per nm²", "Cl at the Σ19 (331)[1-10] symmetric tilt boundary of Cu (fcc), 3.59 per nm²", "Cl at the Σ27 (115)[1-10] symmetric tilt boundary of Cu (fcc), 3.01 per nm²", "Cl at the Σ3 (111)[1-10] symmetric tilt boundary of Cu (fcc), 3.01 per nm²", "Cl at the Σ3 (112)[1-10] symmetric tilt boundary of Cu (fcc), 3.19 per nm²", "Cl at the Σ5 (001) twist boundary of Cu (fcc), 3.13 per nm²", "Cl at the Σ5 (210)[001] symmetric tilt boundary of Cu (fcc), 3.5 per nm²", "Cl at the Σ5 (310)[001] symmetric tilt boundary of Cu (fcc), 2.47 per nm²", "Cl at the Σ7 (111) twist boundary of Cu (fcc), 2.58 per nm²", "Cl at the Σ7 (321)[-111] symmetric tilt boundary of Cu (fcc), 4.18 per nm²", "Cl at the Σ9 (111)/(-1-15)[1-10] asymmetric tilt boundary of Cu (fcc), 3.01 per nm²", "Cl at the Σ9 (114)[1-10] symmetric tilt boundary of Cu (fcc), 3.69 per nm²", "Cl at the Σ9 (221)[1-10] symmetric tilt boundary of Cu (fcc), 2.61 per nm²", "Cl at the (10-11)[1-210] symmetric tilt boundary of Ru (hcp), 2.53 per nm²", "Cl at the (10-12)[1-210] symmetric tilt boundary of Ru (hcp), 2.92 per nm²", "Cl at the (10-13)[1-210] symmetric tilt boundary of Ru (hcp), 2.25 per nm²", "Cl at the (11-21)[1-100] symmetric tilt boundary of Ru (hcp), 2.39 per nm²", "Cl at the (11-22)[1-100] symmetric tilt boundary of Ru (hcp), 4.23 per nm²", "Cl at the (11-23)[1-100] symmetric tilt boundary of Ru (hcp), 3.63 per nm²", "Cl at the (11-24)[1-100] symmetric tilt boundary of Ru (hcp), 3.1 per nm²", "Cl at the (20-21)[1-210] symmetric tilt boundary of Ru (hcp), 4.18 per nm²", "Cl at the (21-31) twin boundary of Ru (hcp), 3.21 per nm²", "Cl at the Σ11 (113)[1-10] symmetric tilt boundary of Mo (bcc), 3.04 per nm²", "Cl at the Σ11 (113)[1-10] symmetric tilt boundary of Rh (fcc), 2.78 per nm²", "Cl at the Σ11 (332)[1-10] symmetric tilt boundary of Mo (bcc), 4.3 per nm²", "Cl at the Σ13 (431)[-111] symmetric tilt boundary of Mo (bcc), 3.95 per nm²", "Cl at the Σ13 (510)[001] symmetric tilt boundary of Mo (bcc), 3.95 per nm²", "Cl at the Σ17 (530)[001] symmetric tilt boundary of Mo (bcc), 3.46 per nm²", "Cl at the Σ19 (116)[1-10] symmetric tilt boundary of Mo (bcc), 3.27 per nm²", "Cl at the Σ3 (110) twist boundary of Mo (bcc), 2.37 per nm²", "Cl at the Σ3 (111)[1-10] symmetric tilt boundary of Mo (bcc), 2.91 per nm²", "Cl at the Σ3 (111)[1-10] symmetric tilt boundary of Rh (fcc), 3.2 per nm²", "Cl at the Σ3 (112)[1-10] symmetric tilt boundary of Mo (bcc), 2.74 per nm²", "Cl at the Σ3 (112)[1-10] symmetric tilt boundary of Rh (fcc), 2.83 per nm²", "Cl at the Σ5 (001) twist boundary of Mo (bcc), 2.01 per nm²", "Cl at the Σ5 (001) twist boundary of Rh (fcc), 2.77 per nm²", "Cl at the Σ5 (210)[001] symmetric tilt boundary of Mo (bcc), 1.13 per nm²", "Cl at the Σ5 (210)[001] symmetric tilt boundary of Rh (fcc), 3.1 per nm²", "Cl at the Σ5 (310)[001] symmetric tilt boundary of Mo (bcc), 3.19 per nm²", "Cl at the Σ5 (310)[001] symmetric tilt boundary of Rh (fcc), 4.38 per nm²", "Cl at the Σ7 (0001) twist boundary of Ru (hcp), 2.26 per nm²", "Cl at the Σ7 (21-30)[0001] symmetric tilt boundary of Ru (hcp), 3.28 per nm²", "Cl at the Σ7 (321)[-111] symmetric tilt boundary of Mo (bcc), 2.69 per nm²", "Cl at the Σ7 (321)[-111] symmetric tilt boundary of Rh (fcc), 3.7 per nm²", "Cl at the Σ9 (114)[1-10] symmetric tilt boundary of Mo (bcc), 2.37 per nm²", "Cl at the Σ9 (114)[1-10] symmetric tilt boundary of Rh (fcc), 3.26 per nm²", "Cl at the Σ9 (221)[1-10] symmetric tilt boundary of Mo (bcc), 3.36 per nm²", "Cl at the Σ9 (221)[1-10] symmetric tilt boundary of Rh (fcc), 2.31 per nm²", "Cl in place of Al at the (101)[010] symmetric tilt boundary of CuAl2 (θ phase), 4.34 per nm²", "Cl in place of Al at the (112)[1-10] symmetric tilt boundary of CuAl2 (θ phase), 1.21 per nm²", "Cl in place of Al at the (211) twin boundary of CuAl2 (θ phase), 2.71 per nm²", "Cl in place of Al at the Σ11 (113)[1-10] symmetric tilt boundary of Al3Sc (L12), 1.81 per nm²", "Cl in place of Al at the Σ3 (111)[1-10] symmetric tilt boundary of NiAl (CsCl type), 3.52 per nm²", "Cl in place of Al at the Σ3 (111)[1-10] symmetric tilt boundary of RuAl (CsCl type), 3.24 per nm²", "Cl in place of Al at the Σ3 (112)[1-10] symmetric tilt boundary of Al3Sc (L12), 1.22 per nm²", "Cl in place of Al at the Σ3 (112)[1-10] symmetric tilt boundary of NiAl (CsCl type), 2.49 per nm²", "Cl in place of Al at the Σ3 (112)[1-10] symmetric tilt boundary of RuAl (CsCl type), 2.29 per nm²", "Cl in place of Al at the Σ5 (210)[001] symmetric tilt boundary of Al3Sc (L12), 2.68 per nm²", "Cl in place of Al at the Σ5 (210)[001] symmetric tilt boundary of NiAl (CsCl type), 2.73 per nm²", "Cl in place of Al at the Σ5 (210)[001] symmetric tilt boundary of RuAl (CsCl type), 2.51 per nm²", "Cl in place of Al at the Σ5 (310)[001] symmetric tilt boundary of Al3Sc (L12), 1.89 per nm²", "Cl in place of Al at the Σ5 (310)[001] symmetric tilt boundary of CuAl2 (θ phase), 2.2 per nm²", "Cl in place of Al at the Σ5 (310)[001] symmetric tilt boundary of NiAl (CsCl type), 3.86 per nm²", "Cl in place of Al at the Σ5 (310)[001] symmetric tilt boundary of RuAl (CsCl type), 3.55 per nm²", "Cl in place of Al at the Σ7 (321)[-111] symmetric tilt boundary of NiAl (CsCl type), 3.26 per nm²", "Cl in place of Al at the Σ7 (321)[-111] symmetric tilt boundary of RuAl (CsCl type), 3.0 per nm²", "Cl in place of Al at the Σ9 (221)[1-10] symmetric tilt boundary of NiAl (CsCl type), 4.06 per nm²", "Cl in place of Al at the Σ9 (221)[1-10] symmetric tilt boundary of RuAl (CsCl type), 3.75 per nm²", "Cl in place of Co at the Σ11 (113)[1-10] symmetric tilt boundary of CoSi2 (fluorite), 2.13 per nm²", "Cl in place of Co at the Σ3 (112)[1-10] symmetric tilt boundary of CoSi2 (fluorite), 2.89 per nm²", "Cl in place of Co at the Σ5 (310)[001] symmetric tilt boundary of CoSi2 (fluorite), 1.12 per nm²", "Cl in place of Co at the Σ9 (221)[1-10] symmetric tilt boundary of CoSi2 (fluorite), 2.36 per nm²", "Cl in place of Cu at the (101)[010] symmetric tilt boundary of CuAl2 (θ phase), 4.34 per nm²", "Cl in place of Cu at the (112)[1-10] symmetric tilt boundary of CuAl2 (θ phase), 1.21 per nm²", "Cl in place of Cu at the (211) twin boundary of CuAl2 (θ phase), 2.71 per nm²", "Cl in place of Cu at the Σ5 (310)[001] symmetric tilt boundary of CuAl2 (θ phase), 2.2 per nm²", "Cl in place of Mo at the (112)[1-10] symmetric tilt boundary of MoSi2 (C11b), 2.44 per nm²", "Cl in place of Ni at the (011) twin boundary of NiSi (MnP type), 3.01 per nm²", "Cl in place of Ni at the (101) twin boundary of NiSi (MnP type), 0.99 per nm²", "Cl in place of Ni at the (110) twin boundary of NiSi (MnP type), 2.94 per nm²", "Cl in place of Ni at the (111) twin boundary of NiSi (MnP type), 2.63 per nm²", "Cl in place of Ni at the Σ3 (111)[1-10] symmetric tilt boundary of NiAl (CsCl type), 3.52 per nm²", "Cl in place of Ni at the Σ3 (112)[1-10] symmetric tilt boundary of NiAl (CsCl type), 2.49 per nm²", "Cl in place of Ni at the Σ5 (210)[001] symmetric tilt boundary of NiAl (CsCl type), 2.73 per nm²", "Cl in place of Ni at the Σ5 (310)[001] symmetric tilt boundary of NiAl (CsCl type), 3.86 per nm²", "Cl in place of Ni at the Σ7 (321)[-111] symmetric tilt boundary of NiAl (CsCl type), 3.26 per nm²", "Cl in place of Ni at the Σ9 (221)[1-10] symmetric tilt boundary of NiAl (CsCl type), 4.06 per nm²", "Cl in place of Ru at the Σ3 (111)[1-10] symmetric tilt boundary of RuAl (CsCl type), 3.24 per nm²", "Cl in place of Ru at the Σ3 (112)[1-10] symmetric tilt boundary of RuAl (CsCl type), 2.29 per nm²", "Cl in place of Ru at the Σ5 (210)[001] symmetric tilt boundary of RuAl (CsCl type), 2.51 per nm²", "Cl in place of Ru at the Σ5 (310)[001] symmetric tilt boundary of RuAl (CsCl type), 3.55 per nm²", "Cl in place of Ru at the Σ7 (321)[-111] symmetric tilt boundary of RuAl (CsCl type), 3.0 per nm²", "Cl in place of Ru at the Σ9 (221)[1-10] symmetric tilt boundary of RuAl (CsCl type), 3.75 per nm²", "Cl in place of Sc at the Σ11 (113)[1-10] symmetric tilt boundary of Al3Sc (L12), 1.81 per nm²", "Cl in place of Sc at the Σ3 (112)[1-10] symmetric tilt boundary of Al3Sc (L12), 1.22 per nm²", "Cl in place of Sc at the Σ5 (210)[001] symmetric tilt boundary of Al3Sc (L12), 0.89 per nm²", "Cl in place of Sc at the Σ5 (310)[001] symmetric tilt boundary of Al3Sc (L12), 1.89 per nm²", "Cl in place of Si at the (011) twin boundary of NiSi (MnP type), 3.01 per nm²", "Cl in place of Si at the (011) twin boundary of TiSi2 (C54), 3.53 per nm²", "Cl in place of Si at the (101) twin boundary of NiSi (MnP type), 1.98 per nm²", "Cl in place of Si at the (101) twin boundary of TiSi2 (C54), 2.49 per nm²", "Cl in place of Si at the (110) twin boundary of NiSi (MnP type), 2.94 per nm²", "Cl in place of Si at the (111) twin boundary of NiSi (MnP type), 2.63 per nm²", "Cl in place of Si at the (112)[1-10] symmetric tilt boundary of MoSi2 (C11b), 2.44 per nm²", "Cl in place of Si at the (113) twin boundary of TiSi2 (C54), 2.79 per nm²", "Cl in place of Si at the (131) twin boundary of TiSi2 (C54), 2.74 per nm²", "Cl in place of Si at the Σ11 (113)[1-10] symmetric tilt boundary of CoSi2 (fluorite), 2.13 per nm²", "Cl in place of Si at the Σ3 (112)[1-10] symmetric tilt boundary of CoSi2 (fluorite), 2.89 per nm²", "Cl in place of Si at the Σ5 (310)[001] symmetric tilt boundary of CoSi2 (fluorite), 1.12 per nm²", "Cl in place of Si at the Σ9 (221)[1-10] symmetric tilt boundary of CoSi2 (fluorite), 2.36 per nm²", "Cl in place of Ti at the (011) twin boundary of TiSi2 (C54), 3.53 per nm²", "Cl in place of Ti at the (101) twin boundary of TiSi2 (C54), 2.49 per nm²", "Cl in place of Ti at the (113) twin boundary of TiSi2 (C54), 1.4 per nm²", "Cl in place of Ti at the (131) twin boundary of TiSi2 (C54), 2.74 per nm²"], "about": "Landauer transmission from plane-wave DFT, in r²SCAN, PBEsol and LAK (the meta-GGA of Lebeda, Aschebrock and Kümmel), across one flat, ordered boundary that r²SCAN relaxed from potentials' proposals. The resistance leaves out the perfect crystals' ballistic one. We found no usable measurement of what a known amount of an impurity adds to a boundary's resistance. On elemental metals' clean boundaries this method missed its lab check, as in earlier studies, since real polycrystals resisted up to several times as much. The guests are an ordered array, relaxed from the lowest site that a dilute search found."}, {"for": ["Cl at the Σ11 (113)[1-10] symmetric tilt boundary of Ir (fcc), 2.72 per nm²", "Cl at the Σ11 (113)[1-10] symmetric tilt boundary of W (bcc), 3.0 per nm²", "Cl at the Σ17 (530)[001] symmetric tilt boundary of W (bcc), 3.42 per nm²", "Cl at the Σ3 (111)[1-10] symmetric tilt boundary of Ir (fcc), 3.12 per nm²", "Cl at the Σ3 (111)[1-10] symmetric tilt boundary of W (bcc), 2.87 per nm²", "Cl at the Σ3 (112)[1-10] symmetric tilt boundary of Ir (fcc), 2.76 per nm²", "Cl at the Σ3 (112)[1-10] symmetric tilt boundary of W (bcc), 2.71 per nm²", "Cl at the Σ5 (001) twist boundary of Ir (fcc), 2.71 per nm²", "Cl at the Σ5 (210)[001] symmetric tilt boundary of Ir (fcc), 3.03 per nm²", "Cl at the Σ5 (210)[001] symmetric tilt boundary of W (bcc), 1.11 per nm²", "Cl at the Σ5 (310)[001] symmetric tilt boundary of Ir (fcc), 4.28 per nm²", "Cl at the Σ5 (310)[001] symmetric tilt boundary of W (bcc), 3.15 per nm²", "Cl at the Σ7 (321)[-111] symmetric tilt boundary of Ir (fcc), 3.62 per nm²", "Cl at the Σ9 (114)[1-10] symmetric tilt boundary of Ir (fcc), 3.19 per nm²", "Cl at the Σ9 (114)[1-10] symmetric tilt boundary of W (bcc), 2.35 per nm²", "Cl at the Σ9 (221)[1-10] symmetric tilt boundary of Ir (fcc), 2.25 per nm²", "Cl at the Σ9 (221)[1-10] symmetric tilt boundary of W (bcc), 1.11 per nm²"], "about": "Landauer transmission from plane-wave DFT, in r²SCAN, PBEsol, LAK (the meta-GGA of Lebeda, Aschebrock and Kümmel) and PBEsol+SOC (with spin–orbit coupling), across one flat, ordered boundary that r²SCAN relaxed from potentials' proposals. The resistance leaves out the perfect crystals' ballistic one. We found no usable measurement of what a known amount of an impurity adds to a boundary's resistance. On elemental metals' clean boundaries this method missed its lab check, as in earlier studies, since real polycrystals resisted up to several times as much. The guests are an ordered array, relaxed from the lowest site that a dilute search found."}], "members": [{"member": "Cl at the Σ11 (113)[1-10] symmetric tilt boundary of Cu (fcc), 3.14 per nm²", "note": "The clean boundary has 0.065 fΩ m² in r²SCAN. In r²SCAN and PBEsol and LAK this cell or the clean one lacks the second, refined self-consistent run, so their difference is less sure.", "r²SCAN": 0.45, "PBEsol": 0.435, "LAK": 0.461}, {"member": "Cl at the Σ11 (332)[1-10] symmetric tilt boundary of Cu (fcc), 3.34 per nm²", "note": "The clean boundary has 0.183 fΩ m² in r²SCAN. From its start at the searched site the grains slid by 0.1 Å, and neighbours' distances changed by up to 1.2 Å. So the boundary has changed its form, and the added resistance includes that. In r²SCAN and PBEsol and LAK this cell or the clean one lacks the second, refined self-consistent run, so their difference is less sure.", "r²SCAN": 0.333, "PBEsol": 0.312, "LAK": 0.345}, {"member": "Cl at the Σ13 (320)[001] symmetric tilt boundary of Cu (fcc), 4.34 per nm²", "note": "The clean boundary has 0.117 fΩ m² in r²SCAN. From its start at the searched site the grains slid by 0.5 Å, and neighbours' distances changed by up to 0.9 Å. So the boundary has changed its form, and the added resistance includes that. In r²SCAN and PBEsol and LAK this cell or the clean one lacks the second, refined self-consistent run, so their difference is less sure.", "r²SCAN": 0.811, "PBEsol": 0.754, "LAK": 0.844}, {"member": "Cl at the Σ13 (431)[-111] symmetric tilt boundary of Cu (fcc), 3.07 per nm²", "note": "The clean boundary has 0.141 fΩ m² in r²SCAN. In r²SCAN and PBEsol and LAK this cell or the clean one lacks the second, refined self-consistent run, so their difference is less sure.", "r²SCAN": 0.484, "PBEsol": 0.48, "LAK": 0.489}, {"member": "Cl at the Σ13 (510)[001] symmetric tilt boundary of Cu (fcc), 3.07 per nm²", "note": "The clean boundary has 0.112 fΩ m² in r²SCAN. In r²SCAN and PBEsol and LAK this cell or the clean one lacks the second, refined self-consistent run, so their difference is less sure.", "r²SCAN": 0.44, "PBEsol": 0.41, "LAK": 0.46}, {"member": "Cl at the Σ17 (410)[001] symmetric tilt boundary of Cu (fcc), 3.79 per nm²", "note": "The clean boundary has 0.129 fΩ m² in r²SCAN. From its start at the searched site the grains slid by 0.4 Å, and neighbours' distances changed by up to 0.4 Å. So the boundary has changed its form, and the added resistance includes that. In r²SCAN and PBEsol and LAK this cell or the clean one lacks the second, refined self-consistent run, so their difference is less sure.", "r²SCAN": 0.588, "PBEsol": 0.546, "LAK": 0.615}, {"member": "Cl at the Σ19 (331)[1-10] symmetric tilt boundary of Cu (fcc), 3.59 per nm²", "note": "The clean boundary has 0.255 fΩ m² in r²SCAN. From its start at the searched site the grains slid by 0.9 Å, and neighbours' distances changed by up to 1.1 Å. So the boundary has changed its form, and the added resistance includes that. In r²SCAN and PBEsol and LAK this cell or the clean one lacks the second, refined self-consistent run, so their difference is less sure.", "r²SCAN": 0.31, "PBEsol": 0.286, "LAK": 0.325}, {"member": "Cl at the Σ27 (115)[1-10] symmetric tilt boundary of Cu (fcc), 3.01 per nm²", "note": "The clean boundary has 0.121 fΩ m² in r²SCAN. The bicrystal in which it was searched was distorted even in its grains' middles, so thicker grains may have another form. From its start at the searched site the grains slid by 0.0 Å, and neighbours' distances changed by up to 1.0 Å. So the boundary has changed its form, and the added resistance includes that. In r²SCAN and PBEsol and LAK this cell or the clean one lacks the second, refined self-consistent run, so their difference is less sure.", "r²SCAN": 0.298, "PBEsol": 0.284, "LAK": 0.308}, {"member": "Cl at the Σ3 (111)[1-10] symmetric tilt boundary of Cu (fcc), 3.01 per nm²", "note": "The clean boundary has 0.0251 fΩ m² in r²SCAN. In r²SCAN the guest hardly binds to this boundary, if at all, so it wouldn't gather there. Its site lies 2.0 Å from the plane. In r²SCAN and PBEsol and LAK this cell or the clean one lacks the second, refined self-consistent run, so their difference is less sure.", "r²SCAN": 0.477, "PBEsol": 0.456, "LAK": 0.492}, {"member": "Cl at the Σ3 (112)[1-10] symmetric tilt boundary of Cu (fcc), 3.19 per nm²", "note": "The clean boundary has 0.105 fΩ m² in r²SCAN. In r²SCAN and PBEsol and LAK this cell or the clean one lacks the second, refined self-consistent run, so their difference is less sure.", "r²SCAN": 0.63, "PBEsol": 0.586, "LAK": 0.655}, {"member": "Cl at the Σ5 (001) twist boundary of Cu (fcc), 3.13 per nm²", "note": "The clean boundary has 0.158 fΩ m² in r²SCAN. From its start at the searched site the grains slid by 0.4 Å, and neighbours' distances changed by up to 0.4 Å. So the boundary has changed its form, and the added resistance includes that. In r²SCAN and PBEsol and LAK this cell or the clean one lacks the second, refined self-consistent run, so their difference is less sure.", "r²SCAN": 0.42, "PBEsol": 0.403, "LAK": 0.434}, {"member": "Cl at the Σ5 (210)[001] symmetric tilt boundary of Cu (fcc), 3.5 per nm²", "note": "The clean boundary has 0.141 fΩ m² in r²SCAN. From its start at the searched site the grains slid by 1.0 Å, and neighbours' distances changed by up to 1.3 Å. So the boundary has changed its form, and the added resistance includes that. In r²SCAN and PBEsol and LAK this cell or the clean one lacks the second, refined self-consistent run, so their difference is less sure.", "r²SCAN": 0.636, "PBEsol": 0.596, "LAK": 0.663}, {"member": "Cl at the Σ5 (310)[001] symmetric tilt boundary of Cu (fcc), 2.47 per nm²", "note": "The clean boundary has 0.153 fΩ m² in r²SCAN.", "r²SCAN": 0.382, "PBEsol": 0.365, "LAK": 0.394}, {"member": "Cl at the Σ7 (111) twist boundary of Cu (fcc), 2.58 per nm²", "note": "The clean boundary has 0.104 fΩ m² in r²SCAN. From its start at the searched site the grains slid by 0.5 Å, and neighbours' distances changed by up to 1.7 Å. So the boundary has changed its form, and the added resistance includes that. In r²SCAN and PBEsol and LAK this cell or the clean one lacks the second, refined self-consistent run, so their difference is less sure.", "r²SCAN": 0.332, "PBEsol": 0.312, "LAK": 0.346}, {"member": "Cl at the Σ7 (321)[-111] symmetric tilt boundary of Cu (fcc), 4.18 per nm²", "note": "The clean boundary has 0.157 fΩ m² in r²SCAN. From its start at the searched site the grains slid by 1.2 Å, and neighbours' distances changed by up to 1.2 Å. So the boundary has changed its form, and the added resistance includes that. In r²SCAN and PBEsol and LAK this cell or the clean one lacks the second, refined self-consistent run, so their difference is less sure.", "r²SCAN": 0.904, "PBEsol": 0.85, "LAK": 0.944}, {"member": "Cl at the Σ9 (111)/(-1-15)[1-10] asymmetric tilt boundary of Cu (fcc), 3.01 per nm²", "note": "The clean boundary has 0.143 fΩ m² in r²SCAN. A lower candidate was set aside, since its grains had distorted to their middles or its relaxation hadn't ended. From its start at the searched site the grains slid by 0.3 Å, and neighbours' distances changed by up to 1.1 Å. So the boundary has changed its form, and the added resistance includes that. In r²SCAN and PBEsol and LAK this cell or the clean one lacks the second, refined self-consistent run, so their difference is less sure.", "r²SCAN": 0.325, "PBEsol": 0.307, "LAK": 0.335}, {"member": "Cl at the Σ9 (114)[1-10] symmetric tilt boundary of Cu (fcc), 3.69 per nm²", "note": "The clean boundary has 0.118 fΩ m² in r²SCAN. Few or none of the search's random starts led straight to this form, so a lower one may well exist. From its start at the searched site the grains slid by 0.3 Å, and neighbours' distances changed by up to 1.0 Å. So the boundary has changed its form, and the added resistance includes that. In r²SCAN and PBEsol and LAK this cell or the clean one lacks the second, refined self-consistent run, so their difference is less sure. An atom moved by 1.3 Å in the last relaxation, so this form differs from the bicrystal's.", "r²SCAN": 0.331, "PBEsol": 0.312, "LAK": 0.34}, {"member": "Cl at the Σ9 (221)[1-10] symmetric tilt boundary of Cu (fcc), 2.61 per nm²", "note": "The clean boundary has 0.248 fΩ m² in r²SCAN.", "r²SCAN": 0.377, "PBEsol": 0.354, "LAK": 0.391}, {"member": "Cl at the (10-11)[1-210] symmetric tilt boundary of Ru (hcp), 2.53 per nm²", "note": "The clean boundary has 0.284 fΩ m² in r²SCAN. In r²SCAN and PBEsol and LAK this cell or the clean one lacks the second, refined self-consistent run, so their difference is less sure.", "r²SCAN": 0.279, "PBEsol": 0.279, "LAK": 0.281}, {"member": "Cl at the (10-12)[1-210] symmetric tilt boundary of Ru (hcp), 2.92 per nm²", "note": "The clean boundary has 0.544 fΩ m² in r²SCAN. In r²SCAN and PBEsol and LAK this cell or the clean one lacks the second, refined self-consistent run, so their difference is less sure. In the transmission's longer slab r²SCAN leaves a force of 0.13 eV/Å on a relaxed atom.", "r²SCAN": 0.118, "PBEsol": 0.119, "LAK": 0.119}, {"member": "Cl at the (10-13)[1-210] symmetric tilt boundary of Ru (hcp), 2.25 per nm²", "note": "The clean boundary has 0.319 fΩ m² in r²SCAN. In r²SCAN and PBEsol and LAK this cell or the clean one lacks the second, refined self-consistent run, so their difference is less sure. In the transmission's longer slab r²SCAN leaves a force of 0.16 eV/Å on a relaxed atom.", "r²SCAN": 0.161, "PBEsol": 0.16, "LAK": 0.163}, {"member": "Cl at the (11-21)[1-100] symmetric tilt boundary of Ru (hcp), 2.39 per nm²", "note": "The clean boundary has 0.396 fΩ m² in r²SCAN.", "r²SCAN": 0.171, "PBEsol": 0.173, "LAK": 0.171}, {"member": "Cl at the (11-22)[1-100] symmetric tilt boundary of Ru (hcp), 4.23 per nm²", "note": "The clean boundary has 0.392 fΩ m² in r²SCAN. In r²SCAN and PBEsol and LAK this cell or the clean one lacks the second, refined self-consistent run, so their difference is less sure.", "r²SCAN": 0.271, "PBEsol": 0.272, "LAK": 0.271}, {"member": "Cl at the (11-23)[1-100] symmetric tilt boundary of Ru (hcp), 3.63 per nm²", "note": "The clean boundary has 0.649 fΩ m² in r²SCAN. From its start at the searched site the grains slid by 0.5 Å, and neighbours' distances changed by up to 0.4 Å. So the boundary has changed its form, and the added resistance includes that. In r²SCAN and PBEsol and LAK this cell or the clean one lacks the second, refined self-consistent run, so their difference is less sure. In the transmission's longer slab r²SCAN leaves a force of 0.12 eV/Å on a relaxed atom.", "r²SCAN": 0.151, "PBEsol": 0.152, "LAK": 0.15}, {"member": "Cl at the (11-24)[1-100] symmetric tilt boundary of Ru (hcp), 3.1 per nm²", "note": "The clean boundary has 0.743 fΩ m² in r²SCAN. In r²SCAN and PBEsol and LAK this cell or the clean one lacks the second, refined self-consistent run, so their difference is less sure. In the transmission's longer slab r²SCAN leaves a force of 0.17 eV/Å on a relaxed atom.", "r²SCAN": 0.136, "PBEsol": 0.136, "LAK": 0.141}, {"member": "Cl at the (20-21)[1-210] symmetric tilt boundary of Ru (hcp), 4.18 per nm²", "note": "The clean boundary has 0.466 fΩ m² in r²SCAN. From its start at the searched site the grains slid by 0.2 Å, and neighbours' distances changed by up to 1.3 Å. So the boundary has changed its form, and the added resistance includes that. In r²SCAN and PBEsol and LAK this cell or the clean one lacks the second, refined self-consistent run, so their difference is less sure. In the transmission's longer slab r²SCAN leaves a force of 0.17 eV/Å on a relaxed atom.", "r²SCAN": 0.236, "PBEsol": 0.232, "LAK": 0.243}, {"member": "Cl at the (21-31) twin boundary of Ru (hcp), 3.21 per nm²", "note": "The clean boundary has 0.767 fΩ m² in r²SCAN. In r²SCAN and PBEsol and LAK this cell or the clean one lacks the second, refined self-consistent run, so their difference is less sure.", "r²SCAN": 0.187, "PBEsol": 0.176, "LAK": 0.197}, {"member": "Cl at the Σ11 (113)[1-10] symmetric tilt boundary of Ir (fcc), 2.72 per nm²", "note": "The clean boundary has 0.284 fΩ m² in r²SCAN. In r²SCAN and PBEsol and LAK and PBEsol+SOC this cell or the clean one lacks the second, refined self-consistent run, so their difference is less sure.", "r²SCAN": 0.163, "PBEsol": 0.158, "LAK": 0.169, "PBEsol+SOC": 0.145}, {"member": "Cl at the Σ11 (113)[1-10] symmetric tilt boundary of Mo (bcc), 3.04 per nm²", "note": "The clean boundary has 0.858 fΩ m² in r²SCAN. From its start at the searched site the grains slid by 0.5 Å, and neighbours' distances changed by up to 1.5 Å. So the boundary has changed its form, and the added resistance includes that. In r²SCAN and PBEsol and LAK this cell or the clean one lacks the second, refined self-consistent run, so their difference is less sure. In the transmission's longer slab r²SCAN leaves a force of 0.17 eV/Å on a relaxed atom.", "r²SCAN": 0.399, "PBEsol": 0.367, "LAK": 0.435}, {"member": "Cl at the Σ11 (113)[1-10] symmetric tilt boundary of Rh (fcc), 2.78 per nm²", "note": "The clean boundary has 0.194 fΩ m² in r²SCAN.", "r²SCAN": 0.133, "PBEsol": 0.129, "LAK": 0.137}, {"member": "Cl at the Σ11 (113)[1-10] symmetric tilt boundary of W (bcc), 3.0 per nm²", "note": "The clean boundary has 1.34 fΩ m² in r²SCAN. From its start at the searched site the grains slid by 0.6 Å, and neighbours' distances changed by up to 1.5 Å. So the boundary has changed its form, and the added resistance includes that. The methods differ by more than twofold on what the guest adds, so its size is unsettled. In r²SCAN and PBEsol and LAK and PBEsol+SOC this cell or the clean one lacks the second, refined self-consistent run, so their difference is less sure.", "r²SCAN": 0.54, "PBEsol": 0.41, "LAK": 0.73, "PBEsol+SOC": 0.38}, {"member": "Cl at the Σ11 (332)[1-10] symmetric tilt boundary of Mo (bcc), 4.3 per nm²", "note": "The clean boundary has 0.914 fΩ m² in r²SCAN. In r²SCAN and PBEsol and LAK this cell or the clean one lacks the second, refined self-consistent run, so their difference is less sure. In the transmission's longer slab r²SCAN leaves a force of 0.12 eV/Å on a relaxed atom.", "r²SCAN": 0.101, "PBEsol": 0.07, "LAK": 0.124}, {"member": "Cl at the Σ13 (431)[-111] symmetric tilt boundary of Mo (bcc), 3.95 per nm²", "note": "The clean boundary has 0.811 fΩ m² in r²SCAN. In r²SCAN and PBEsol and LAK this cell or the clean one lacks the second, refined self-consistent run, so their difference is less sure. In the transmission's longer slab r²SCAN leaves a force of 0.12 eV/Å on a relaxed atom.", "r²SCAN": 0.299, "PBEsol": 0.281, "LAK": 0.317}, {"member": "Cl at the Σ13 (510)[001] symmetric tilt boundary of Mo (bcc), 3.95 per nm²", "note": "The clean boundary has 0.588 fΩ m² in r²SCAN. In r²SCAN and PBEsol and LAK this cell or the clean one lacks the second, refined self-consistent run, so their difference is less sure.", "r²SCAN": 0.671, "PBEsol": 0.651, "LAK": 0.7}, {"member": "Cl at the Σ17 (530)[001] symmetric tilt boundary of Mo (bcc), 3.46 per nm²", "note": "The clean boundary has 0.861 fΩ m² in r²SCAN. From its start at the searched site the grains slid by 0.4 Å, and neighbours' distances changed by up to 0.4 Å. So the boundary has changed its form, and the added resistance includes that. In r²SCAN and PBEsol and LAK this cell or the clean one lacks the second, refined self-consistent run, so their difference is less sure.", "r²SCAN": 0.43, "PBEsol": 0.393, "LAK": 0.452}, {"member": "Cl at the Σ17 (530)[001] symmetric tilt boundary of W (bcc), 3.42 per nm²", "note": "The clean boundary has 1.55 fΩ m² in r²SCAN. From its start at the searched site the grains slid by 0.5 Å, and neighbours' distances changed by up to 0.3 Å. So the boundary has changed its form, and the added resistance includes that. In r²SCAN and PBEsol and LAK and PBEsol+SOC this cell or the clean one lacks the second, refined self-consistent run, so their difference is less sure. In the transmission's longer slab r²SCAN leaves a force of 0.14 eV/Å on a relaxed atom.", "r²SCAN": 0.31, "PBEsol": 0.29, "LAK": 0.33, "PBEsol+SOC": 0.36}, {"member": "Cl at the Σ19 (116)[1-10] symmetric tilt boundary of Mo (bcc), 3.27 per nm²", "note": "The clean boundary has 0.851 fΩ m² in r²SCAN. From its start at the searched site the grains slid by 0.5 Å, and neighbours' distances changed by up to 0.8 Å. So the boundary has changed its form, and the added resistance includes that. In r²SCAN and PBEsol and LAK this cell or the clean one lacks the second, refined self-consistent run, so their difference is less sure.", "r²SCAN": 0.494, "PBEsol": 0.444, "LAK": 0.542}, {"member": "Cl at the Σ3 (110) twist boundary of Mo (bcc), 2.37 per nm²", "note": "The clean boundary has 0.76 fΩ m² in r²SCAN. From its start at the searched site the grains slid by 0.4 Å, and neighbours' distances changed by up to 0.4 Å. So the boundary has changed its form, and the added resistance includes that. In r²SCAN and PBEsol and LAK this cell or the clean one lacks the second, refined self-consistent run, so their difference is less sure.", "r²SCAN": 0.359, "PBEsol": 0.315, "LAK": 0.4}, {"member": "Cl at the Σ3 (111)[1-10] symmetric tilt boundary of Ir (fcc), 3.12 per nm²", "note": "The clean boundary has 0.0979 fΩ m² in r²SCAN. In r²SCAN and PBEsol and LAK and PBEsol+SOC this cell or the clean one lacks the second, refined self-consistent run, so their difference is less sure.", "r²SCAN": 0.256, "PBEsol": 0.251, "LAK": 0.263, "PBEsol+SOC": 0.26}, {"member": "Cl at the Σ3 (111)[1-10] symmetric tilt boundary of Mo (bcc), 2.91 per nm²", "note": "The clean boundary has 0.787 fΩ m² in r²SCAN. From its start at the searched site the grains slid by 0.6 Å, and neighbours' distances changed by up to 0.6 Å. So the boundary has changed its form, and the added resistance includes that. In r²SCAN and PBEsol and LAK this cell or the clean one lacks the second, refined self-consistent run, so their difference is less sure.", "r²SCAN": 0.209, "PBEsol": 0.17, "LAK": 0.248}, {"member": "Cl at the Σ3 (111)[1-10] symmetric tilt boundary of Rh (fcc), 3.2 per nm²", "note": "The clean boundary has 0.0737 fΩ m² in r²SCAN. In r²SCAN and PBEsol and LAK this cell or the clean one lacks the second, refined self-consistent run, so their difference is less sure.", "r²SCAN": 0.194, "PBEsol": 0.193, "LAK": 0.195}, {"member": "Cl at the Σ3 (111)[1-10] symmetric tilt boundary of W (bcc), 2.87 per nm²", "note": "The clean boundary has 1.47 fΩ m² in r²SCAN. From its start at the searched site the grains slid by 0.0 Å, and neighbours' distances changed by up to 0.6 Å. So the boundary has changed its form, and the added resistance includes that. The methods differ by more than twofold on what the guest adds, so its size is unsettled. In r²SCAN and PBEsol and LAK and PBEsol+SOC this cell or the clean one lacks the second, refined self-consistent run, so their difference is less sure. An atom moved by 0.4 Å in the last relaxation, so this form differs from the bicrystal's.", "r²SCAN": -0.21, "PBEsol": -0.21, "LAK": -0.33, "PBEsol+SOC": -0.06}, {"member": "Cl at the Σ3 (112)[1-10] symmetric tilt boundary of Ir (fcc), 2.76 per nm²", "note": "The clean boundary has 0.575 fΩ m² in r²SCAN. In r²SCAN and PBEsol and LAK and PBEsol+SOC this cell or the clean one lacks the second, refined self-consistent run, so their difference is less sure.", "r²SCAN": 0.126, "PBEsol": 0.116, "LAK": 0.141, "PBEsol+SOC": 0.114}, {"member": "Cl at the Σ3 (112)[1-10] symmetric tilt boundary of Mo (bcc), 2.74 per nm²", "note": "The clean boundary has 0.653 fΩ m² in r²SCAN. In the transmission's longer slab r²SCAN leaves a force of 0.13 eV/Å on a relaxed atom.", "r²SCAN": 0.265, "PBEsol": 0.247, "LAK": 0.294}, {"member": "Cl at the Σ3 (112)[1-10] symmetric tilt boundary of Rh (fcc), 2.83 per nm²", "note": "The clean boundary has 0.368 fΩ m² in r²SCAN. In r²SCAN and PBEsol and LAK this cell or the clean one lacks the second, refined self-consistent run, so their difference is less sure.", "r²SCAN": 0.125, "PBEsol": 0.109, "LAK": 0.141}, {"member": "Cl at the Σ3 (112)[1-10] symmetric tilt boundary of W (bcc), 2.71 per nm²", "note": "The clean boundary has 0.995 fΩ m² in r²SCAN. In r²SCAN and PBEsol and LAK and PBEsol+SOC this cell or the clean one lacks the second, refined self-consistent run, so their difference is less sure. In the transmission's longer slab r²SCAN leaves a force of 0.10 eV/Å on a relaxed atom.", "r²SCAN": 0.494, "PBEsol": 0.439, "LAK": 0.61, "PBEsol+SOC": 0.48}, {"member": "Cl at the Σ5 (001) twist boundary of Ir (fcc), 2.71 per nm²", "note": "The clean boundary has 0.604 fΩ m² in r²SCAN. In r²SCAN and PBEsol and LAK and PBEsol+SOC this cell or the clean one lacks the second, refined self-consistent run, so their difference is less sure.", "r²SCAN": 0.154, "PBEsol": 0.14, "LAK": 0.172, "PBEsol+SOC": 0.146}, {"member": "Cl at the Σ5 (001) twist boundary of Mo (bcc), 2.01 per nm²", "note": "The clean boundary has 1.12 fΩ m² in r²SCAN. In r²SCAN and PBEsol and LAK this cell or the clean one lacks the second, refined self-consistent run, so their difference is less sure. In the transmission's longer slab r²SCAN leaves a force of 0.12 eV/Å on a relaxed atom.", "r²SCAN": 0.29, "PBEsol": 0.25, "LAK": 0.31}, {"member": "Cl at the Σ5 (001) twist boundary of Rh (fcc), 2.77 per nm²", "note": "The clean boundary has 0.398 fΩ m² in r²SCAN. In r²SCAN and PBEsol and LAK this cell or the clean one lacks the second, refined self-consistent run, so their difference is less sure.", "r²SCAN": 0.129, "PBEsol": 0.116, "LAK": 0.141}, {"member": "Cl at the Σ5 (210)[001] symmetric tilt boundary of Ir (fcc), 3.03 per nm²", "note": "The clean boundary has 0.458 fΩ m² in r²SCAN. In PBEsol+SOC this cell or the clean one lacks the second, refined self-consistent run, so their difference is less sure.", "r²SCAN": 0.138, "PBEsol": 0.126, "LAK": 0.146, "PBEsol+SOC": 0.129}, {"member": "Cl at the Σ5 (210)[001] symmetric tilt boundary of Mo (bcc), 1.13 per nm²", "note": "The clean boundary has 0.946 fΩ m² in r²SCAN. In r²SCAN and PBEsol and LAK this cell or the clean one lacks the second, refined self-consistent run, so their difference is less sure.", "r²SCAN": -0.045, "PBEsol": -0.047, "LAK": -0.045}, {"member": "Cl at the Σ5 (210)[001] symmetric tilt boundary of Rh (fcc), 3.1 per nm²", "note": "The clean boundary has 0.309 fΩ m² in r²SCAN. In the transmission's longer slab r²SCAN leaves a force of 0.11 eV/Å on a relaxed atom.", "r²SCAN": 0.188, "PBEsol": 0.181, "LAK": 0.192}, {"member": "Cl at the Σ5 (210)[001] symmetric tilt boundary of W (bcc), 1.11 per nm²", "note": "The clean boundary has 1.41 fΩ m² in r²SCAN. In r²SCAN and PBEsol and LAK and PBEsol+SOC this cell or the clean one lacks the second, refined self-consistent run, so their difference is less sure. In the transmission's longer slab r²SCAN leaves a force of 0.14 eV/Å on a relaxed atom.", "r²SCAN": -0.01, "PBEsol": -0.03, "LAK": 0.05, "PBEsol+SOC": -0.02}, {"member": "Cl at the Σ5 (310)[001] symmetric tilt boundary of Ir (fcc), 4.28 per nm²", "note": "The clean boundary has 0.789 fΩ m² in r²SCAN. From its start at the searched site the grains slid by 0.6 Å, and neighbours' distances changed by up to 0.4 Å. So the boundary has changed its form, and the added resistance includes that. The methods differ by more than twofold on what the guest adds, so its size is unsettled. In r²SCAN and PBEsol and LAK and PBEsol+SOC this cell or the clean one lacks the second, refined self-consistent run, so their difference is less sure. In the transmission's longer slab r²SCAN leaves a force of 0.11 eV/Å on a relaxed atom.", "r²SCAN": 0.148, "PBEsol": 0.127, "LAK": 0.153, "PBEsol+SOC": 0.075}, {"member": "Cl at the Σ5 (310)[001] symmetric tilt boundary of Mo (bcc), 3.19 per nm²", "note": "The clean boundary has 0.668 fΩ m² in r²SCAN. In r²SCAN and PBEsol and LAK this cell or the clean one lacks the second, refined self-consistent run, so their difference is less sure.", "r²SCAN": 0.226, "PBEsol": 0.221, "LAK": 0.242}, {"member": "Cl at the Σ5 (310)[001] symmetric tilt boundary of Rh (fcc), 4.38 per nm²", "note": "The clean boundary has 0.525 fΩ m² in r²SCAN. From its start at the searched site the grains slid by 1.2 Å, and neighbours' distances changed by up to 0.8 Å. So the boundary has changed its form, and the added resistance includes that. The methods differ by more than twofold on what the guest adds, so its size is unsettled. In r²SCAN and PBEsol and LAK this cell or the clean one lacks the second, refined self-consistent run, so their difference is less sure. In the transmission's longer slab r²SCAN leaves a force of 0.12 eV/Å on a relaxed atom.", "r²SCAN": 0.079, "PBEsol": 0.042, "LAK": 0.117}, {"member": "Cl at the Σ5 (310)[001] symmetric tilt boundary of W (bcc), 3.15 per nm²", "note": "The clean boundary has 1.13 fΩ m² in r²SCAN. From its start at the searched site the grains slid by 0.6 Å, and neighbours' distances changed by up to 0.5 Å. So the boundary has changed its form, and the added resistance includes that. In r²SCAN and PBEsol and LAK and PBEsol+SOC this cell or the clean one lacks the second, refined self-consistent run, so their difference is less sure.", "r²SCAN": 0.51, "PBEsol": 0.41, "LAK": 0.86, "PBEsol+SOC": 0.52}, {"member": "Cl at the Σ7 (0001) twist boundary of Ru (hcp), 2.26 per nm²", "note": "The clean boundary has 0.627 fΩ m² in r²SCAN. From its start at the searched site the grains slid by 0.8 Å, and neighbours' distances changed by up to 0.9 Å. So the boundary has changed its form, and the added resistance includes that. In r²SCAN and PBEsol and LAK this cell or the clean one lacks the second, refined self-consistent run, so their difference is less sure.", "r²SCAN": 0.031, "PBEsol": 0.03, "LAK": 0.034}, {"member": "Cl at the Σ7 (21-30)[0001] symmetric tilt boundary of Ru (hcp), 3.28 per nm²", "note": "The clean boundary has 0.576 fΩ m² in r²SCAN. From its start at the searched site the grains slid by 0.4 Å, and neighbours' distances changed by up to 0.3 Å. So the boundary has changed its form, and the added resistance includes that.", "r²SCAN": 0.416, "PBEsol": 0.409, "LAK": 0.426}, {"member": "Cl at the Σ7 (321)[-111] symmetric tilt boundary of Ir (fcc), 3.62 per nm²", "note": "The clean boundary has 0.755 fΩ m² in r²SCAN. From its start at the searched site the grains slid by 0.4 Å, and neighbours' distances changed by up to 0.2 Å. So the boundary has changed its form, and the added resistance includes that. In r²SCAN and PBEsol and LAK and PBEsol+SOC this cell or the clean one lacks the second, refined self-consistent run, so their difference is less sure.", "r²SCAN": -0.002, "PBEsol": 0.004, "LAK": -0.018, "PBEsol+SOC": 0.012}, {"member": "Cl at the Σ7 (321)[-111] symmetric tilt boundary of Mo (bcc), 2.69 per nm²", "note": "The clean boundary has 0.767 fΩ m² in r²SCAN. In r²SCAN and PBEsol and LAK this cell or the clean one lacks the second, refined self-consistent run, so their difference is less sure. In the transmission's longer slab r²SCAN leaves a force of 0.11 eV/Å on a relaxed atom.", "r²SCAN": 0.354, "PBEsol": 0.328, "LAK": 0.383}, {"member": "Cl at the Σ7 (321)[-111] symmetric tilt boundary of Rh (fcc), 3.7 per nm²", "note": "The clean boundary has 0.503 fΩ m² in r²SCAN. From its start at the searched site the grains slid by 0.5 Å, and neighbours' distances changed by up to 0.2 Å. So the boundary has changed its form, and the added resistance includes that. In r²SCAN and PBEsol and LAK this cell or the clean one lacks the second, refined self-consistent run, so their difference is less sure.", "r²SCAN": 0.034, "PBEsol": 0.026, "LAK": 0.046}, {"member": "Cl at the Σ9 (114)[1-10] symmetric tilt boundary of Ir (fcc), 3.19 per nm²", "note": "The clean boundary has 0.55 fΩ m² in r²SCAN. Few or none of the search's random starts led straight to this form, so a lower one may well exist. In r²SCAN and PBEsol and LAK and PBEsol+SOC this cell or the clean one lacks the second, refined self-consistent run, so their difference is less sure.", "r²SCAN": 0.176, "PBEsol": 0.175, "LAK": 0.185, "PBEsol+SOC": 0.187}, {"member": "Cl at the Σ9 (114)[1-10] symmetric tilt boundary of Mo (bcc), 2.37 per nm²", "note": "The clean boundary has 0.891 fΩ m² in r²SCAN. In LAK: the program didn't reach its target for the k-points.", "r²SCAN": 0.186, "PBEsol": 0.182, "LAK": 0.19}, {"member": "Cl at the Σ9 (114)[1-10] symmetric tilt boundary of Rh (fcc), 3.26 per nm²", "note": "The clean boundary has 0.41 fΩ m² in r²SCAN. From its start at the searched site the grains slid by 0.0 Å, and neighbours' distances changed by up to 0.8 Å. So the boundary has changed its form, and the added resistance includes that. In r²SCAN and PBEsol and LAK this cell or the clean one lacks the second, refined self-consistent run, so their difference is less sure. An atom moved by 0.2 Å in the last relaxation, so this form differs from the bicrystal's.", "r²SCAN": 0.112, "PBEsol": 0.11, "LAK": 0.115}, {"member": "Cl at the Σ9 (114)[1-10] symmetric tilt boundary of W (bcc), 2.35 per nm²", "note": "The clean boundary has 1.32 fΩ m² in r²SCAN. In r²SCAN and PBEsol and LAK and PBEsol+SOC this cell or the clean one lacks the second, refined self-consistent run, so their difference is less sure. In the transmission's longer slab r²SCAN leaves a force of 0.10 eV/Å on a relaxed atom.", "r²SCAN": 0.4, "PBEsol": 0.37, "LAK": 0.4, "PBEsol+SOC": 0.36}, {"member": "Cl at the Σ9 (221)[1-10] symmetric tilt boundary of Ir (fcc), 2.25 per nm²", "note": "The clean boundary has 0.634 fΩ m² in r²SCAN. In r²SCAN and PBEsol and LAK and PBEsol+SOC this cell or the clean one lacks the second, refined self-consistent run, so their difference is less sure.", "r²SCAN": 0.076, "PBEsol": 0.079, "LAK": 0.078, "PBEsol+SOC": 0.062}, {"member": "Cl at the Σ9 (221)[1-10] symmetric tilt boundary of Mo (bcc), 3.36 per nm²", "note": "The clean boundary has 0.894 fΩ m² in r²SCAN. In r²SCAN and PBEsol and LAK this cell or the clean one lacks the second, refined self-consistent run, so their difference is less sure. In the transmission's longer slab r²SCAN leaves a force of 0.10 eV/Å on a relaxed atom.", "r²SCAN": 0.478, "PBEsol": 0.429, "LAK": 0.537}, {"member": "Cl at the Σ9 (221)[1-10] symmetric tilt boundary of Rh (fcc), 2.31 per nm²", "note": "The clean boundary has 0.404 fΩ m² in r²SCAN. In r²SCAN and PBEsol and LAK this cell or the clean one lacks the second, refined self-consistent run, so their difference is less sure.", "r²SCAN": 0.061, "PBEsol": 0.061, "LAK": 0.062}, {"member": "Cl at the Σ9 (221)[1-10] symmetric tilt boundary of W (bcc), 1.11 per nm²", "note": "The clean boundary has 1.84 fΩ m² in r²SCAN. In r²SCAN and PBEsol and LAK and PBEsol+SOC this cell or the clean one lacks the second, refined self-consistent run, so their difference is less sure. In the transmission's longer slab r²SCAN leaves a force of 0.15 eV/Å on a relaxed atom.", "r²SCAN": 0.15, "PBEsol": 0.13, "LAK": 0.17, "PBEsol+SOC": 0.08}, {"member": "Cl in place of Al at the (101)[010] symmetric tilt boundary of CuAl2 (θ phase), 4.34 per nm²", "note": "The clean boundary has 0.669 fΩ m² in r²SCAN. In r²SCAN and PBEsol and LAK this cell or the clean one lacks the second, refined self-consistent run, so their difference is less sure.", "r²SCAN": 0.373, "PBEsol": 0.323, "LAK": 0.39}, {"member": "Cl in place of Al at the (112)[1-10] symmetric tilt boundary of CuAl2 (θ phase), 1.21 per nm²", "note": "The clean boundary has 0.588 fΩ m² in r²SCAN. Its disturbed atoms lie in separate layers, or spread over more than 9 Å, so it may include a fault beside the named boundary, and its values are those of the whole. Few or none of the search's random starts led straight to this form, so a lower one may well exist. In r²SCAN and PBEsol and LAK this cell or the clean one lacks the second, refined self-consistent run, so their difference is less sure.", "r²SCAN": 0.218, "PBEsol": 0.204, "LAK": 0.231}, {"member": "Cl in place of Al at the (211) twin boundary of CuAl2 (θ phase), 2.71 per nm²", "note": "The clean boundary has 0.914 fΩ m² in r²SCAN. Its disturbed atoms lie in separate layers, or spread over more than 9 Å, so it may include a fault beside the named boundary, and its values are those of the whole. From its start at the searched site the grains slid by 0.4 Å, and neighbours' distances changed by up to 0.5 Å. So the boundary has changed its form, and the added resistance includes that. In r²SCAN and PBEsol and LAK this cell or the clean one lacks the second, refined self-consistent run, so their difference is less sure.", "r²SCAN": 0.165, "PBEsol": 0.149, "LAK": 0.172}, {"member": "Cl in place of Al at the Σ11 (113)[1-10] symmetric tilt boundary of Al3Sc (L12), 1.81 per nm²", "note": "The clean boundary has 1.74 fΩ m² in r²SCAN. In r²SCAN and PBEsol and LAK this cell or the clean one lacks the second, refined self-consistent run, so their difference is less sure.", "r²SCAN": -0.14, "PBEsol": -0.15, "LAK": -0.15}, {"member": "Cl in place of Al at the Σ3 (111)[1-10] symmetric tilt boundary of NiAl (CsCl type), 3.52 per nm²", "note": "The clean boundary has 0.7 fΩ m² in r²SCAN. From its start at the searched site the grains slid by 0.2 Å, and neighbours' distances changed by up to 0.7 Å. So the boundary has changed its form, and the added resistance includes that. In r²SCAN and PBEsol and LAK this cell or the clean one lacks the second, refined self-consistent run, so their difference is less sure.", "r²SCAN": 0.517, "PBEsol": 0.478, "LAK": 0.552}, {"member": "Cl in place of Al at the Σ3 (111)[1-10] symmetric tilt boundary of RuAl (CsCl type), 3.24 per nm²", "note": "The clean boundary has 1.5 fΩ m² in r²SCAN. In r²SCAN and PBEsol and LAK this cell or the clean one lacks the second, refined self-consistent run, so their difference is less sure. An atom moved by 0.3 Å in the last relaxation, so this form differs from the bicrystal's.", "r²SCAN": 0.07, "PBEsol": 0.03, "LAK": 0.1}, {"member": "Cl in place of Al at the Σ3 (112)[1-10] symmetric tilt boundary of Al3Sc (L12), 1.22 per nm²", "note": "The clean boundary has 1.78 fΩ m² in r²SCAN. In r²SCAN and PBEsol and LAK this cell or the clean one lacks the second, refined self-consistent run, so their difference is less sure. In the transmission's longer slab r²SCAN leaves a force of 0.10 eV/Å on a relaxed atom.", "r²SCAN": 0.18, "PBEsol": 0.14, "LAK": 0.22}, {"member": "Cl in place of Al at the Σ3 (112)[1-10] symmetric tilt boundary of NiAl (CsCl type), 2.49 per nm²", "note": "The clean boundary has 0.291 fΩ m² in r²SCAN. In r²SCAN and PBEsol and LAK this cell or the clean one lacks the second, refined self-consistent run, so their difference is less sure.", "r²SCAN": 0.304, "PBEsol": 0.302, "LAK": 0.3}, {"member": "Cl in place of Al at the Σ3 (112)[1-10] symmetric tilt boundary of RuAl (CsCl type), 2.29 per nm²", "note": "The clean boundary has 0.655 fΩ m² in r²SCAN. In r²SCAN and PBEsol and LAK this cell or the clean one lacks the second, refined self-consistent run, so their difference is less sure.", "r²SCAN": 0.338, "PBEsol": 0.317, "LAK": 0.36}, {"member": "Cl in place of Al at the Σ5 (210)[001] symmetric tilt boundary of Al3Sc (L12), 2.68 per nm²", "note": "The clean boundary has 1.54 fΩ m² in r²SCAN. From its start at the searched site the grains slid by 0.6 Å, and neighbours' distances changed by up to 0.3 Å. So the boundary has changed its form, and the added resistance includes that.", "r²SCAN": 0.57, "PBEsol": 0.52, "LAK": 0.62}, {"member": "Cl in place of Al at the Σ5 (210)[001] symmetric tilt boundary of NiAl (CsCl type), 2.73 per nm²", "note": "The clean boundary has 0.817 fΩ m² in r²SCAN. In r²SCAN and PBEsol and LAK this cell or the clean one lacks the second, refined self-consistent run, so their difference is less sure.", "r²SCAN": 0.133, "PBEsol": 0.134, "LAK": 0.143}, {"member": "Cl in place of Al at the Σ5 (210)[001] symmetric tilt boundary of RuAl (CsCl type), 2.51 per nm²", "note": "The clean boundary has 1.81 fΩ m² in r²SCAN. In r²SCAN and PBEsol and LAK this cell or the clean one lacks the second, refined self-consistent run, so their difference is less sure. In the transmission's longer slab r²SCAN leaves a force of 0.16 eV/Å on a relaxed atom.", "r²SCAN": 0.07, "PBEsol": 0.04, "LAK": 0.09}, {"member": "Cl in place of Al at the Σ5 (310)[001] symmetric tilt boundary of Al3Sc (L12), 1.89 per nm²", "note": "The clean boundary has 1.79 fΩ m² in r²SCAN. In r²SCAN and PBEsol and LAK this cell or the clean one lacks the second, refined self-consistent run, so their difference is less sure.", "r²SCAN": 0.01, "PBEsol": 0.01, "LAK": 0.02}, {"member": "Cl in place of Al at the Σ5 (310)[001] symmetric tilt boundary of CuAl2 (θ phase), 2.2 per nm²", "note": "The clean boundary has 0.502 fΩ m² in r²SCAN. Its disturbed atoms lie in separate layers, or spread over more than 9 Å, so it may include a fault beside the named boundary, and its values are those of the whole. In r²SCAN and PBEsol and LAK this cell or the clean one lacks the second, refined self-consistent run, so their difference is less sure.", "r²SCAN": 0.303, "PBEsol": 0.306, "LAK": 0.32}, {"member": "Cl in place of Al at the Σ5 (310)[001] symmetric tilt boundary of NiAl (CsCl type), 3.86 per nm²", "note": "The clean boundary has 0.575 fΩ m² in r²SCAN. From its start at the searched site the grains slid by 0.5 Å, and neighbours' distances changed by up to 1.6 Å. So the boundary has changed its form, and the added resistance includes that. In r²SCAN and PBEsol and LAK this cell or the clean one lacks the second, refined self-consistent run, so their difference is less sure.", "r²SCAN": 0.971, "PBEsol": 0.861, "LAK": 1.09}, {"member": "Cl in place of Al at the Σ5 (310)[001] symmetric tilt boundary of RuAl (CsCl type), 3.55 per nm²", "note": "The clean boundary has 2.38 fΩ m² in r²SCAN. The methods differ by more than twofold on what the guest adds, so its size is unsettled. In the transmission's longer slab r²SCAN leaves a force of 0.11 eV/Å on a relaxed atom.", "r²SCAN": 0.13, "PBEsol": 0.04, "LAK": 0.23}, {"member": "Cl in place of Al at the Σ7 (321)[-111] symmetric tilt boundary of NiAl (CsCl type), 3.26 per nm²", "note": "The clean boundary has 0.739 fΩ m² in r²SCAN. From its start at the searched site the grains slid by 0.6 Å, and neighbours' distances changed by up to 0.5 Å. So the boundary has changed its form, and the added resistance includes that. In r²SCAN and PBEsol and LAK this cell or the clean one lacks the second, refined self-consistent run, so their difference is less sure.", "r²SCAN": 0.227, "PBEsol": 0.232, "LAK": 0.199}, {"member": "Cl in place of Al at the Σ7 (321)[-111] symmetric tilt boundary of RuAl (CsCl type), 3.0 per nm²", "note": "The clean boundary has 1.12 fΩ m² in r²SCAN. From its start at the searched site the grains slid by 1.0 Å, and neighbours' distances changed by up to 1.2 Å. So the boundary has changed its form, and the added resistance includes that. In r²SCAN and PBEsol and LAK this cell or the clean one lacks the second, refined self-consistent run, so their difference is less sure.", "r²SCAN": 0.56, "PBEsol": 0.46, "LAK": 0.64}, {"member": "Cl in place of Al at the Σ9 (221)[1-10] symmetric tilt boundary of NiAl (CsCl type), 4.06 per nm²", "note": "The clean boundary has 1.11 fΩ m² in r²SCAN. Few or none of the search's random starts led straight to this form, so a lower one may well exist. In r²SCAN and PBEsol and LAK this cell or the clean one lacks the second, refined self-consistent run, so their difference is less sure.", "r²SCAN": 0.41, "PBEsol": 0.38, "LAK": 0.42}, {"member": "Cl in place of Al at the Σ9 (221)[1-10] symmetric tilt boundary of RuAl (CsCl type), 3.75 per nm²", "note": "The clean boundary has 0.85 fΩ m² in r²SCAN. In r²SCAN and PBEsol and LAK this cell or the clean one lacks the second, refined self-consistent run, so their difference is less sure.", "r²SCAN": 0.754, "PBEsol": 0.673, "LAK": 0.818}, {"member": "Cl in place of Co at the Σ11 (113)[1-10] symmetric tilt boundary of CoSi2 (fluorite), 2.13 per nm²", "note": "The clean boundary has 1.96 fΩ m² in r²SCAN. From its start at the searched site the grains slid by 0.1 Å, and neighbours' distances changed by up to 0.6 Å. So the boundary has changed its form, and the added resistance includes that.", "r²SCAN": 1.07, "PBEsol": 0.97, "LAK": 1.16}, {"member": "Cl in place of Co at the Σ3 (112)[1-10] symmetric tilt boundary of CoSi2 (fluorite), 2.89 per nm²", "note": "The clean boundary has 1.71 fΩ m² in r²SCAN. From its start at the searched site the grains slid by 0.6 Å, and neighbours' distances changed by up to 0.9 Å. So the boundary has changed its form, and the added resistance includes that. In r²SCAN and PBEsol and LAK this cell or the clean one lacks the second, refined self-consistent run, so their difference is less sure.", "r²SCAN": 0.68, "PBEsol": 0.59, "LAK": 0.73}, {"member": "Cl in place of Co at the Σ5 (310)[001] symmetric tilt boundary of CoSi2 (fluorite), 1.12 per nm²", "note": "The clean boundary has 2.35 fΩ m² in r²SCAN. Few or none of the search's random starts led straight to this form, so a lower one may well exist. In r²SCAN and PBEsol and LAK this cell or the clean one lacks the second, refined self-consistent run, so their difference is less sure.", "r²SCAN": 0.03, "PBEsol": 0.04, "LAK": 0.02}, {"member": "Cl in place of Co at the Σ9 (221)[1-10] symmetric tilt boundary of CoSi2 (fluorite), 2.36 per nm²", "note": "The clean boundary has 1.98 fΩ m² in r²SCAN. In r²SCAN the guest hardly binds to this boundary, if at all, so it wouldn't gather there. Its site lies 0.5 Å from the plane. From its start at the searched site the grains slid by 0.2 Å, and neighbours' distances changed by up to 0.7 Å. So the boundary has changed its form, and the added resistance includes that. In r²SCAN and PBEsol and LAK this cell or the clean one lacks the second, refined self-consistent run, so their difference is less sure.", "r²SCAN": 1.59, "PBEsol": 1.4, "LAK": 1.68}, {"member": "Cl in place of Cu at the (101)[010] symmetric tilt boundary of CuAl2 (θ phase), 4.34 per nm²", "note": "The clean boundary has 0.67 fΩ m² in r²SCAN. From its start at the searched site the grains slid by 0.1 Å, and neighbours' distances changed by up to 2.5 Å. So the boundary has changed its form, and the added resistance includes that.", "r²SCAN": 0.289, "PBEsol": 0.246, "LAK": 0.307}, {"member": "Cl in place of Cu at the (112)[1-10] symmetric tilt boundary of CuAl2 (θ phase), 1.21 per nm²", "note": "The clean boundary has 0.588 fΩ m² in r²SCAN. Its disturbed atoms lie in separate layers, or spread over more than 9 Å, so it may include a fault beside the named boundary, and its values are those of the whole. Few or none of the search's random starts led straight to this form, so a lower one may well exist. In r²SCAN and PBEsol and LAK this cell or the clean one lacks the second, refined self-consistent run, so their difference is less sure. In the transmission's longer slab r²SCAN leaves a force of 0.10 eV/Å on a relaxed atom.", "r²SCAN": 0.207, "PBEsol": 0.194, "LAK": 0.212}, {"member": "Cl in place of Cu at the (211) twin boundary of CuAl2 (θ phase), 2.71 per nm²", "note": "The clean boundary has 0.914 fΩ m² in r²SCAN. Its disturbed atoms lie in separate layers, or spread over more than 9 Å, so it may include a fault beside the named boundary, and its values are those of the whole. From its start at the searched site the grains slid by 0.2 Å, and neighbours' distances changed by up to 1.5 Å. So the boundary has changed its form, and the added resistance includes that. In r²SCAN and PBEsol and LAK this cell or the clean one lacks the second, refined self-consistent run, so their difference is less sure.", "r²SCAN": 0.161, "PBEsol": 0.119, "LAK": 0.178}, {"member": "Cl in place of Cu at the Σ5 (310)[001] symmetric tilt boundary of CuAl2 (θ phase), 2.2 per nm²", "note": "The clean boundary has 0.502 fΩ m² in r²SCAN. Its disturbed atoms lie in separate layers, or spread over more than 9 Å, so it may include a fault beside the named boundary, and its values are those of the whole. From its start at the searched site the grains slid by 0.4 Å, and neighbours' distances changed by up to 1.0 Å. So the boundary has changed its form, and the added resistance includes that. In r²SCAN and PBEsol and LAK this cell or the clean one lacks the second, refined self-consistent run, so their difference is less sure.", "r²SCAN": 0.727, "PBEsol": 0.684, "LAK": 0.762}, {"member": "Cl in place of Mo at the (112)[1-10] symmetric tilt boundary of MoSi2 (C11b), 2.44 per nm²", "note": "The clean boundary has 14.8 fΩ m² in r²SCAN. In r²SCAN and PBEsol and LAK this cell or the clean one lacks the second, refined self-consistent run, so their difference is less sure. That matters more in this crystal. In the transmission's longer slab r²SCAN leaves a force of 0.12 eV/Å on a relaxed atom. In r²SCAN, PBEsol and LAK: a crystal has few channels. ", "r²SCAN": -1.4, "PBEsol": -1.3, "LAK": -1.8}, {"member": "Cl in place of Ni at the (011) twin boundary of NiSi (MnP type), 3.01 per nm²", "note": "The clean boundary has 1.84 fΩ m² in r²SCAN. In r²SCAN and PBEsol and LAK this cell or the clean one lacks the second, refined self-consistent run, so their difference is less sure.", "r²SCAN": 0.72, "PBEsol": 0.69, "LAK": 0.76}, {"member": "Cl in place of Ni at the (101) twin boundary of NiSi (MnP type), 0.99 per nm²", "note": "The clean boundary has 1.67 fΩ m² in r²SCAN. Few or none of the search's random starts led straight to this form, so a lower one may well exist. In r²SCAN and PBEsol and LAK this cell or the clean one lacks the second, refined self-consistent run, so their difference is less sure.", "r²SCAN": -0.03, "PBEsol": -0.01, "LAK": -0.06}, {"member": "Cl in place of Ni at the (110) twin boundary of NiSi (MnP type), 2.94 per nm²", "note": "The clean boundary has 1.17 fΩ m² in r²SCAN. From its start at the searched site the grains slid by 0.5 Å, and neighbours' distances changed by up to 0.6 Å. So the boundary has changed its form, and the added resistance includes that.", "r²SCAN": 0.79, "PBEsol": 0.76, "LAK": 0.8}, {"member": "Cl in place of Ni at the (111) twin boundary of NiSi (MnP type), 2.63 per nm²", "note": "The clean boundary has 1.55 fΩ m² in r²SCAN. In r²SCAN and PBEsol and LAK this cell or the clean one lacks the second, refined self-consistent run, so their difference is less sure.", "r²SCAN": 0.41, "PBEsol": 0.38, "LAK": 0.41}, {"member": "Cl in place of Ni at the Σ3 (111)[1-10] symmetric tilt boundary of NiAl (CsCl type), 3.52 per nm²", "note": "The clean boundary has 0.7 fΩ m² in r²SCAN. From its start at the searched site the grains slid by 0.8 Å, and neighbours' distances changed by up to 1.0 Å. So the boundary has changed its form, and the added resistance includes that. In r²SCAN and PBEsol and LAK this cell or the clean one lacks the second, refined self-consistent run, so their difference is less sure.", "r²SCAN": 1.3, "PBEsol": 1.14, "LAK": 1.45}, {"member": "Cl in place of Ni at the Σ3 (112)[1-10] symmetric tilt boundary of NiAl (CsCl type), 2.49 per nm²", "note": "The clean boundary has 0.29 fΩ m² in r²SCAN. From its start at the searched site the grains slid by 0.3 Å, and neighbours' distances changed by up to 0.6 Å. So the boundary has changed its form, and the added resistance includes that.", "r²SCAN": 0.505, "PBEsol": 0.485, "LAK": 0.52}, {"member": "Cl in place of Ni at the Σ5 (210)[001] symmetric tilt boundary of NiAl (CsCl type), 2.73 per nm²", "note": "The clean boundary has 0.817 fΩ m² in r²SCAN. From its start at the searched site the grains slid by 0.7 Å, and neighbours' distances changed by up to 1.1 Å. So the boundary has changed its form, and the added resistance includes that. In r²SCAN and PBEsol and LAK this cell or the clean one lacks the second, refined self-consistent run, so their difference is less sure.", "r²SCAN": 0.458, "PBEsol": 0.406, "LAK": 0.498}, {"member": "Cl in place of Ni at the Σ5 (310)[001] symmetric tilt boundary of NiAl (CsCl type), 3.86 per nm²", "note": "The clean boundary has 0.574 fΩ m² in r²SCAN. From its start at the searched site the grains slid by 0.4 Å, and neighbours' distances changed by up to 0.3 Å. So the boundary has changed its form, and the added resistance includes that.", "r²SCAN": 0.52, "PBEsol": 0.486, "LAK": 0.541}, {"member": "Cl in place of Ni at the Σ7 (321)[-111] symmetric tilt boundary of NiAl (CsCl type), 3.26 per nm²", "note": "The clean boundary has 0.739 fΩ m² in r²SCAN. From its start at the searched site the grains slid by 0.5 Å, and neighbours' distances changed by up to 0.5 Å. So the boundary has changed its form, and the added resistance includes that. In r²SCAN and PBEsol and LAK this cell or the clean one lacks the second, refined self-consistent run, so their difference is less sure.", "r²SCAN": 0.492, "PBEsol": 0.44, "LAK": 0.506}, {"member": "Cl in place of Ni at the Σ9 (221)[1-10] symmetric tilt boundary of NiAl (CsCl type), 4.06 per nm²", "note": "The clean boundary has 1.11 fΩ m² in r²SCAN. Few or none of the search's random starts led straight to this form, so a lower one may well exist. From its start at the searched site the grains slid by 0.9 Å, and neighbours' distances changed by up to 1.3 Å. So the boundary has changed its form, and the added resistance includes that. In r²SCAN and PBEsol and LAK this cell or the clean one lacks the second, refined self-consistent run, so their difference is less sure.", "r²SCAN": 1.03, "PBEsol": 0.87, "LAK": 1.19}, {"member": "Cl in place of Ru at the Σ3 (111)[1-10] symmetric tilt boundary of RuAl (CsCl type), 3.24 per nm²", "note": "The clean boundary has 1.5 fΩ m² in r²SCAN. From its start at the searched site the grains slid by 0.4 Å, and neighbours' distances changed by up to 0.9 Å. So the boundary has changed its form, and the added resistance includes that. The methods differ by more than twofold on what the guest adds, so its size is unsettled. In r²SCAN and PBEsol and LAK this cell or the clean one lacks the second, refined self-consistent run, so their difference is less sure.", "r²SCAN": 0.13, "PBEsol": -0.01, "LAK": 0.27}, {"member": "Cl in place of Ru at the Σ3 (112)[1-10] symmetric tilt boundary of RuAl (CsCl type), 2.29 per nm²", "note": "The clean boundary has 0.655 fΩ m² in r²SCAN. In r²SCAN and PBEsol and LAK this cell or the clean one lacks the second, refined self-consistent run, so their difference is less sure.", "r²SCAN": 0.79, "PBEsol": 0.692, "LAK": 0.897}, {"member": "Cl in place of Ru at the Σ5 (210)[001] symmetric tilt boundary of RuAl (CsCl type), 2.51 per nm²", "note": "The clean boundary has 1.81 fΩ m² in r²SCAN. From its start at the searched site the grains slid by 0.3 Å, and neighbours' distances changed by up to 1.5 Å. So the boundary has changed its form, and the added resistance includes that. In r²SCAN and PBEsol and LAK this cell or the clean one lacks the second, refined self-consistent run, so their difference is less sure. In the transmission's longer slab r²SCAN leaves a force of 0.16 eV/Å on a relaxed atom.", "r²SCAN": -0.04, "PBEsol": -0.05, "LAK": -0.04}, {"member": "Cl in place of Ru at the Σ5 (310)[001] symmetric tilt boundary of RuAl (CsCl type), 3.55 per nm²", "note": "The clean boundary has 2.38 fΩ m² in r²SCAN. In the transmission's longer slab r²SCAN leaves a force of 0.11 eV/Å on a relaxed atom.", "r²SCAN": 0.05, "PBEsol": 0.0, "LAK": 0.12}, {"member": "Cl in place of Ru at the Σ7 (321)[-111] symmetric tilt boundary of RuAl (CsCl type), 3.0 per nm²", "note": "The clean boundary has 1.12 fΩ m² in r²SCAN. From its start at the searched site the grains slid by 0.3 Å, and neighbours' distances changed by up to 0.9 Å. So the boundary has changed its form, and the added resistance includes that. In r²SCAN and PBEsol and LAK this cell or the clean one lacks the second, refined self-consistent run, so their difference is less sure.", "r²SCAN": 0.94, "PBEsol": 0.88, "LAK": 0.97}, {"member": "Cl in place of Ru at the Σ9 (221)[1-10] symmetric tilt boundary of RuAl (CsCl type), 3.75 per nm²", "note": "The clean boundary has 0.85 fΩ m² in r²SCAN. From its start at the searched site the grains slid by 0.8 Å, and neighbours' distances changed by up to 0.7 Å. So the boundary has changed its form, and the added resistance includes that. In r²SCAN and PBEsol and LAK this cell or the clean one lacks the second, refined self-consistent run, so their difference is less sure.", "r²SCAN": 1.02, "PBEsol": 0.935, "LAK": 1.11}, {"member": "Cl in place of Sc at the Σ11 (113)[1-10] symmetric tilt boundary of Al3Sc (L12), 1.81 per nm²", "note": "The clean boundary has 1.74 fΩ m² in r²SCAN. In r²SCAN and PBEsol and LAK this cell or the clean one lacks the second, refined self-consistent run, so their difference is less sure.", "r²SCAN": 0.1, "PBEsol": 0.09, "LAK": 0.1}, {"member": "Cl in place of Sc at the Σ3 (112)[1-10] symmetric tilt boundary of Al3Sc (L12), 1.22 per nm²", "note": "The clean boundary has 1.78 fΩ m² in r²SCAN. In r²SCAN and PBEsol and LAK this cell or the clean one lacks the second, refined self-consistent run, so their difference is less sure. In the transmission's longer slab r²SCAN leaves a force of 0.11 eV/Å on a relaxed atom.", "r²SCAN": 0.14, "PBEsol": 0.14, "LAK": 0.16}, {"member": "Cl in place of Sc at the Σ5 (210)[001] symmetric tilt boundary of Al3Sc (L12), 0.89 per nm²", "note": "The clean boundary has 1.54 fΩ m² in r²SCAN.", "r²SCAN": 0.7, "PBEsol": 0.67, "LAK": 0.71}, {"member": "Cl in place of Sc at the Σ5 (310)[001] symmetric tilt boundary of Al3Sc (L12), 1.89 per nm²", "note": "The clean boundary has 1.79 fΩ m² in r²SCAN. In r²SCAN and PBEsol and LAK this cell or the clean one lacks the second, refined self-consistent run, so their difference is less sure.", "r²SCAN": 0.41, "PBEsol": 0.3, "LAK": 0.49}, {"member": "Cl in place of Si at the (011) twin boundary of NiSi (MnP type), 3.01 per nm²", "note": "The clean boundary has 1.84 fΩ m² in r²SCAN. In r²SCAN and PBEsol and LAK this cell or the clean one lacks the second, refined self-consistent run, so their difference is less sure.", "r²SCAN": 0.29, "PBEsol": 0.25, "LAK": 0.31}, {"member": "Cl in place of Si at the (011) twin boundary of TiSi2 (C54), 3.53 per nm²", "note": "The clean boundary has 0.824 fΩ m² in r²SCAN.", "r²SCAN": 1.45, "PBEsol": 1.32, "LAK": 1.53}, {"member": "Cl in place of Si at the (101) twin boundary of NiSi (MnP type), 1.98 per nm²", "note": "The clean boundary has 1.67 fΩ m² in r²SCAN. Few or none of the search's random starts led straight to this form, so a lower one may well exist. From its start at the searched site the grains slid by 0.3 Å, and neighbours' distances changed by up to 0.8 Å. So the boundary has changed its form, and the added resistance includes that. In r²SCAN and PBEsol and LAK this cell or the clean one lacks the second, refined self-consistent run, so their difference is less sure.", "r²SCAN": 0.76, "PBEsol": 0.7, "LAK": 0.82}, {"member": "Cl in place of Si at the (101) twin boundary of TiSi2 (C54), 2.49 per nm²", "note": "The clean boundary has 0.982 fΩ m² in r²SCAN. In r²SCAN the guest hardly binds to this boundary, if at all, so it wouldn't gather there. Its site lies 0.0 Å from the plane. In r²SCAN and PBEsol and LAK this cell or the clean one lacks the second, refined self-consistent run, so their difference is less sure.", "r²SCAN": 0.178, "PBEsol": 0.171, "LAK": 0.203}, {"member": "Cl in place of Si at the (110) twin boundary of NiSi (MnP type), 2.94 per nm²", "note": "The clean boundary has 1.17 fΩ m² in r²SCAN.", "r²SCAN": 0.77, "PBEsol": 0.67, "LAK": 0.84}, {"member": "Cl in place of Si at the (111) twin boundary of NiSi (MnP type), 2.63 per nm²", "note": "The clean boundary has 1.55 fΩ m² in r²SCAN. In r²SCAN and PBEsol and LAK this cell or the clean one lacks the second, refined self-consistent run, so their difference is less sure.", "r²SCAN": 0.63, "PBEsol": 0.58, "LAK": 0.66}, {"member": "Cl in place of Si at the (112)[1-10] symmetric tilt boundary of MoSi2 (C11b), 2.44 per nm²", "note": "The clean boundary has 14.8 fΩ m² in r²SCAN. In r²SCAN and PBEsol and LAK this cell or the clean one lacks the second, refined self-consistent run, so their difference is less sure. That matters more in this crystal. In the transmission's longer slab r²SCAN leaves a force of 0.11 eV/Å on a relaxed atom. In r²SCAN, PBEsol and LAK: a crystal has few channels. ", "r²SCAN": 0.4, "PBEsol": 0.5, "LAK": 0.8}, {"member": "Cl in place of Si at the (113) twin boundary of TiSi2 (C54), 2.79 per nm²", "note": "The clean boundary has 1.67 fΩ m² in r²SCAN. In r²SCAN and PBEsol and LAK this cell or the clean one lacks the second, refined self-consistent run, so their difference is less sure.", "r²SCAN": 0.76, "PBEsol": 0.72, "LAK": 0.76}, {"member": "Cl in place of Si at the (131) twin boundary of TiSi2 (C54), 2.74 per nm²", "note": "The clean boundary has 1.94 fΩ m² in r²SCAN. In r²SCAN and PBEsol and LAK this cell or the clean one lacks the second, refined self-consistent run, so their difference is less sure.", "r²SCAN": -0.07, "PBEsol": -0.06, "LAK": -0.06}, {"member": "Cl in place of Si at the Σ11 (113)[1-10] symmetric tilt boundary of CoSi2 (fluorite), 2.13 per nm²", "note": "The clean boundary has 1.99 fΩ m² in r²SCAN. In r²SCAN and PBEsol and LAK this cell or the clean one lacks the second, refined self-consistent run, so their difference is less sure.", "r²SCAN": 0.17, "PBEsol": 0.16, "LAK": 0.2}, {"member": "Cl in place of Si at the Σ3 (112)[1-10] symmetric tilt boundary of CoSi2 (fluorite), 2.89 per nm²", "note": "The clean boundary has 1.71 fΩ m² in r²SCAN. From its start at the searched site the grains slid by 0.6 Å, and neighbours' distances changed by up to 0.6 Å. So the boundary has changed its form, and the added resistance includes that. In r²SCAN and PBEsol and LAK this cell or the clean one lacks the second, refined self-consistent run, so their difference is less sure.", "r²SCAN": 0.06, "PBEsol": 0.08, "LAK": 0.03}, {"member": "Cl in place of Si at the Σ5 (310)[001] symmetric tilt boundary of CoSi2 (fluorite), 1.12 per nm²", "note": "The clean boundary has 2.35 fΩ m² in r²SCAN. Few or none of the search's random starts led straight to this form, so a lower one may well exist. In r²SCAN and PBEsol and LAK this cell or the clean one lacks the second, refined self-consistent run, so their difference is less sure.", "r²SCAN": 0.42, "PBEsol": 0.37, "LAK": 0.45}, {"member": "Cl in place of Si at the Σ9 (221)[1-10] symmetric tilt boundary of CoSi2 (fluorite), 2.36 per nm²", "note": "The clean boundary has 1.98 fΩ m² in r²SCAN. In r²SCAN and PBEsol and LAK this cell or the clean one lacks the second, refined self-consistent run, so their difference is less sure.", "r²SCAN": -0.13, "PBEsol": -0.18, "LAK": -0.08}, {"member": "Cl in place of Ti at the (011) twin boundary of TiSi2 (C54), 3.53 per nm²", "note": "The clean boundary has 0.827 fΩ m² in r²SCAN. In r²SCAN and PBEsol and LAK this cell or the clean one lacks the second, refined self-consistent run, so their difference is less sure.", "r²SCAN": 1.0, "PBEsol": 1.01, "LAK": 1.04}, {"member": "Cl in place of Ti at the (101) twin boundary of TiSi2 (C54), 2.49 per nm²", "note": "The clean boundary has 0.982 fΩ m² in r²SCAN. In r²SCAN and PBEsol and LAK this cell or the clean one lacks the second, refined self-consistent run, so their difference is less sure.", "r²SCAN": 1.18, "PBEsol": 1.11, "LAK": 1.2}, {"member": "Cl in place of Ti at the (113) twin boundary of TiSi2 (C54), 1.4 per nm²", "note": "The clean boundary has 1.67 fΩ m² in r²SCAN. In r²SCAN and PBEsol and LAK this cell or the clean one lacks the second, refined self-consistent run, so their difference is less sure.", "r²SCAN": 0.57, "PBEsol": 0.54, "LAK": 0.59}, {"member": "Cl in place of Ti at the (131) twin boundary of TiSi2 (C54), 2.74 per nm²", "note": "The clean boundary has 1.94 fΩ m² in r²SCAN. Its lowest form touches its own image in this narrow cell, or nearly. From its start at the searched site the grains slid by 0.3 Å, and neighbours' distances changed by up to 0.8 Å. So the boundary has changed its form, and the added resistance includes that. In r²SCAN and PBEsol and LAK this cell or the clean one lacks the second, refined self-consistent run, so their difference is less sure.", "r²SCAN": 0.24, "PBEsol": 0.22, "LAK": 0.25}], "agreement": {"margin": 0.004, "all methods": {"on_each_member's_sign": {"agree": 132, "disagree": 3, "too_close_to_tell": 1}, "on_each_pair's_order": {"agree": 8616, "disagree": 392, "too_close_to_tell": 172}}, "PBEsol against r²SCAN": {"on_each_member's_sign": {"agree": 133, "disagree": 1, "too_close_to_tell": 2}, "on_each_pair's_order": {"agree": 8856, "disagree": 169, "too_close_to_tell": 155}, "mean_difference": -0.031, "mean_absolute_difference_as_percent_of_the_mean_size": 9.1, "mean_absolute_difference_in_changes_between_members_as_percent_of_their_mean_size": 11.4}, "LAK against r²SCAN": {"on_each_member's_sign": {"agree": 134, "disagree": 1, "too_close_to_tell": 1}, "on_each_pair's_order": {"agree": 8841, "disagree": 199, "too_close_to_tell": 140}, "mean_difference": 0.0285, "mean_absolute_difference_as_percent_of_the_mean_size": 9.8, "mean_absolute_difference_in_changes_between_members_as_percent_of_their_mean_size": 14.1}, "PBEsol+SOC against r²SCAN": {"on_each_member's_sign": {"agree": 16, "disagree": 0, "too_close_to_tell": 1}, "on_each_pair's_order": {"agree": 126, "disagree": 6, "too_close_to_tell": 4}, "mean_difference": -0.0111, "mean_absolute_difference_as_percent_of_the_mean_size": 17.3, "mean_absolute_difference_in_changes_between_members_as_percent_of_their_mean_size": 27.8}}}, {"quantity": "the added resistance, in % of the clean boundary's", "methods_and_checks": [{"for": ["Cl at the Σ11 (113)[1-10] symmetric tilt boundary of Cu (fcc), 3.14 per nm²", "Cl at the Σ11 (332)[1-10] symmetric tilt boundary of Cu (fcc), 3.34 per nm²", "Cl at the Σ13 (320)[001] symmetric tilt boundary of Cu (fcc), 4.34 per nm²", "Cl at the Σ13 (431)[-111] symmetric tilt boundary of Cu (fcc), 3.07 per nm²", "Cl at the Σ13 (510)[001] symmetric tilt boundary of Cu (fcc), 3.07 per nm²", "Cl at the Σ17 (410)[001] symmetric tilt boundary of Cu (fcc), 3.79 per nm²", "Cl at the Σ19 (331)[1-10] symmetric tilt boundary of Cu (fcc), 3.59 per nm²", "Cl at the Σ27 (115)[1-10] symmetric tilt boundary of Cu (fcc), 3.01 per nm²", "Cl at the Σ3 (111)[1-10] symmetric tilt boundary of Cu (fcc), 3.01 per nm²", "Cl at the Σ3 (112)[1-10] symmetric tilt boundary of Cu (fcc), 3.19 per nm²", "Cl at the Σ5 (001) twist boundary of Cu (fcc), 3.13 per nm²", "Cl at the Σ5 (210)[001] symmetric tilt boundary of Cu (fcc), 3.5 per nm²", "Cl at the Σ5 (310)[001] symmetric tilt boundary of Cu (fcc), 2.47 per nm²", "Cl at the Σ7 (111) twist boundary of Cu (fcc), 2.58 per nm²", "Cl at the Σ7 (321)[-111] symmetric tilt boundary of Cu (fcc), 4.18 per nm²", "Cl at the Σ9 (111)/(-1-15)[1-10] asymmetric tilt boundary of Cu (fcc), 3.01 per nm²", "Cl at the Σ9 (114)[1-10] symmetric tilt boundary of Cu (fcc), 3.69 per nm²", "Cl at the Σ9 (221)[1-10] symmetric tilt boundary of Cu (fcc), 2.61 per nm²", "Cl at the (10-11)[1-210] symmetric tilt boundary of Ru (hcp), 2.53 per nm²", "Cl at the (10-12)[1-210] symmetric tilt boundary of Ru (hcp), 2.92 per nm²", "Cl at the (10-13)[1-210] symmetric tilt boundary of Ru (hcp), 2.25 per nm²", "Cl at the (11-21)[1-100] symmetric tilt boundary of Ru (hcp), 2.39 per nm²", "Cl at the (11-22)[1-100] symmetric tilt boundary of Ru (hcp), 4.23 per nm²", "Cl at the (11-23)[1-100] symmetric tilt boundary of Ru (hcp), 3.63 per nm²", "Cl at the (11-24)[1-100] symmetric tilt boundary of Ru (hcp), 3.1 per nm²", "Cl at the (20-21)[1-210] symmetric tilt boundary of Ru (hcp), 4.18 per nm²", "Cl at the (21-31) twin boundary of Ru (hcp), 3.21 per nm²", "Cl at the Σ11 (113)[1-10] symmetric tilt boundary of Mo (bcc), 3.04 per nm²", "Cl at the Σ11 (113)[1-10] symmetric tilt boundary of Rh (fcc), 2.78 per nm²", "Cl at the Σ11 (332)[1-10] symmetric tilt boundary of Mo (bcc), 4.3 per nm²", "Cl at the Σ13 (431)[-111] symmetric tilt boundary of Mo (bcc), 3.95 per nm²", "Cl at the Σ13 (510)[001] symmetric tilt boundary of Mo (bcc), 3.95 per nm²", "Cl at the Σ17 (530)[001] symmetric tilt boundary of Mo (bcc), 3.46 per nm²", "Cl at the Σ19 (116)[1-10] symmetric tilt boundary of Mo (bcc), 3.27 per nm²", "Cl at the Σ3 (110) twist boundary of Mo (bcc), 2.37 per nm²", "Cl at the Σ3 (111)[1-10] symmetric tilt boundary of Mo (bcc), 2.91 per nm²", "Cl at the Σ3 (111)[1-10] symmetric tilt boundary of Rh (fcc), 3.2 per nm²", "Cl at the Σ3 (112)[1-10] symmetric tilt boundary of Mo (bcc), 2.74 per nm²", "Cl at the Σ3 (112)[1-10] symmetric tilt boundary of Rh (fcc), 2.83 per nm²", "Cl at the Σ5 (001) twist boundary of Mo (bcc), 2.01 per nm²", "Cl at the Σ5 (001) twist boundary of Rh (fcc), 2.77 per nm²", "Cl at the Σ5 (210)[001] symmetric tilt boundary of Mo (bcc), 1.13 per nm²", "Cl at the Σ5 (210)[001] symmetric tilt boundary of Rh (fcc), 3.1 per nm²", "Cl at the Σ5 (310)[001] symmetric tilt boundary of Mo (bcc), 3.19 per nm²", "Cl at the Σ5 (310)[001] symmetric tilt boundary of Rh (fcc), 4.38 per nm²", "Cl at the Σ7 (0001) twist boundary of Ru (hcp), 2.26 per nm²", "Cl at the Σ7 (21-30)[0001] symmetric tilt boundary of Ru (hcp), 3.28 per nm²", "Cl at the Σ7 (321)[-111] symmetric tilt boundary of Mo (bcc), 2.69 per nm²", "Cl at the Σ7 (321)[-111] symmetric tilt boundary of Rh (fcc), 3.7 per nm²", "Cl at the Σ9 (114)[1-10] symmetric tilt boundary of Mo (bcc), 2.37 per nm²", "Cl at the Σ9 (114)[1-10] symmetric tilt boundary of Rh (fcc), 3.26 per nm²", "Cl at the Σ9 (221)[1-10] symmetric tilt boundary of Mo (bcc), 3.36 per nm²", "Cl at the Σ9 (221)[1-10] symmetric tilt boundary of Rh (fcc), 2.31 per nm²", "Cl in place of Al at the (101)[010] symmetric tilt boundary of CuAl2 (θ phase), 4.34 per nm²", "Cl in place of Al at the (112)[1-10] symmetric tilt boundary of CuAl2 (θ phase), 1.21 per nm²", "Cl in place of Al at the (211) twin boundary of CuAl2 (θ phase), 2.71 per nm²", "Cl in place of Al at the Σ11 (113)[1-10] symmetric tilt boundary of Al3Sc (L12), 1.81 per nm²", "Cl in place of Al at the Σ3 (111)[1-10] symmetric tilt boundary of NiAl (CsCl type), 3.52 per nm²", "Cl in place of Al at the Σ3 (111)[1-10] symmetric tilt boundary of RuAl (CsCl type), 3.24 per nm²", "Cl in place of Al at the Σ3 (112)[1-10] symmetric tilt boundary of Al3Sc (L12), 1.22 per nm²", "Cl in place of Al at the Σ3 (112)[1-10] symmetric tilt boundary of NiAl (CsCl type), 2.49 per nm²", "Cl in place of Al at the Σ3 (112)[1-10] symmetric tilt boundary of RuAl (CsCl type), 2.29 per nm²", "Cl in place of Al at the Σ5 (210)[001] symmetric tilt boundary of Al3Sc (L12), 2.68 per nm²", "Cl in place of Al at the Σ5 (210)[001] symmetric tilt boundary of NiAl (CsCl type), 2.73 per nm²", "Cl in place of Al at the Σ5 (210)[001] symmetric tilt boundary of RuAl (CsCl type), 2.51 per nm²", "Cl in place of Al at the Σ5 (310)[001] symmetric tilt boundary of Al3Sc (L12), 1.89 per nm²", "Cl in place of Al at the Σ5 (310)[001] symmetric tilt boundary of CuAl2 (θ phase), 2.2 per nm²", "Cl in place of Al at the Σ5 (310)[001] symmetric tilt boundary of NiAl (CsCl type), 3.86 per nm²", "Cl in place of Al at the Σ5 (310)[001] symmetric tilt boundary of RuAl (CsCl type), 3.55 per nm²", "Cl in place of Al at the Σ7 (321)[-111] symmetric tilt boundary of NiAl (CsCl type), 3.26 per nm²", "Cl in place of Al at the Σ7 (321)[-111] symmetric tilt boundary of RuAl (CsCl type), 3.0 per nm²", "Cl in place of Al at the Σ9 (221)[1-10] symmetric tilt boundary of NiAl (CsCl type), 4.06 per nm²", "Cl in place of Al at the Σ9 (221)[1-10] symmetric tilt boundary of RuAl (CsCl type), 3.75 per nm²", "Cl in place of Co at the Σ11 (113)[1-10] symmetric tilt boundary of CoSi2 (fluorite), 2.13 per nm²", "Cl in place of Co at the Σ3 (112)[1-10] symmetric tilt boundary of CoSi2 (fluorite), 2.89 per nm²", "Cl in place of Co at the Σ5 (310)[001] symmetric tilt boundary of CoSi2 (fluorite), 1.12 per nm²", "Cl in place of Co at the Σ9 (221)[1-10] symmetric tilt boundary of CoSi2 (fluorite), 2.36 per nm²", "Cl in place of Cu at the (101)[010] symmetric tilt boundary of CuAl2 (θ phase), 4.34 per nm²", "Cl in place of Cu at the (112)[1-10] symmetric tilt boundary of CuAl2 (θ phase), 1.21 per nm²", "Cl in place of Cu at the (211) twin boundary of CuAl2 (θ phase), 2.71 per nm²", "Cl in place of Cu at the Σ5 (310)[001] symmetric tilt boundary of CuAl2 (θ phase), 2.2 per nm²", "Cl in place of Mo at the (112)[1-10] symmetric tilt boundary of MoSi2 (C11b), 2.44 per nm²", "Cl in place of Ni at the (011) twin boundary of NiSi (MnP type), 3.01 per nm²", "Cl in place of Ni at the (101) twin boundary of NiSi (MnP type), 0.99 per nm²", "Cl in place of Ni at the (110) twin boundary of NiSi (MnP type), 2.94 per nm²", "Cl in place of Ni at the (111) twin boundary of NiSi (MnP type), 2.63 per nm²", "Cl in place of Ni at the Σ3 (111)[1-10] symmetric tilt boundary of NiAl (CsCl type), 3.52 per nm²", "Cl in place of Ni at the Σ3 (112)[1-10] symmetric tilt boundary of NiAl (CsCl type), 2.49 per nm²", "Cl in place of Ni at the Σ5 (210)[001] symmetric tilt boundary of NiAl (CsCl type), 2.73 per nm²", "Cl in place of Ni at the Σ5 (310)[001] symmetric tilt boundary of NiAl (CsCl type), 3.86 per nm²", "Cl in place of Ni at the Σ7 (321)[-111] symmetric tilt boundary of NiAl (CsCl type), 3.26 per nm²", "Cl in place of Ni at the Σ9 (221)[1-10] symmetric tilt boundary of NiAl (CsCl type), 4.06 per nm²", "Cl in place of Ru at the Σ3 (111)[1-10] symmetric tilt boundary of RuAl (CsCl type), 3.24 per nm²", "Cl in place of Ru at the Σ3 (112)[1-10] symmetric tilt boundary of RuAl (CsCl type), 2.29 per nm²", "Cl in place of Ru at the Σ5 (210)[001] symmetric tilt boundary of RuAl (CsCl type), 2.51 per nm²", "Cl in place of Ru at the Σ5 (310)[001] symmetric tilt boundary of RuAl (CsCl type), 3.55 per nm²", "Cl in place of Ru at the Σ7 (321)[-111] symmetric tilt boundary of RuAl (CsCl type), 3.0 per nm²", "Cl in place of Ru at the Σ9 (221)[1-10] symmetric tilt boundary of RuAl (CsCl type), 3.75 per nm²", "Cl in place of Sc at the Σ11 (113)[1-10] symmetric tilt boundary of Al3Sc (L12), 1.81 per nm²", "Cl in place of Sc at the Σ3 (112)[1-10] symmetric tilt boundary of Al3Sc (L12), 1.22 per nm²", "Cl in place of Sc at the Σ5 (210)[001] symmetric tilt boundary of Al3Sc (L12), 0.89 per nm²", "Cl in place of Sc at the Σ5 (310)[001] symmetric tilt boundary of Al3Sc (L12), 1.89 per nm²", "Cl in place of Si at the (011) twin boundary of NiSi (MnP type), 3.01 per nm²", "Cl in place of Si at the (011) twin boundary of TiSi2 (C54), 3.53 per nm²", "Cl in place of Si at the (101) twin boundary of NiSi (MnP type), 1.98 per nm²", "Cl in place of Si at the (101) twin boundary of TiSi2 (C54), 2.49 per nm²", "Cl in place of Si at the (110) twin boundary of NiSi (MnP type), 2.94 per nm²", "Cl in place of Si at the (111) twin boundary of NiSi (MnP type), 2.63 per nm²", "Cl in place of Si at the (112)[1-10] symmetric tilt boundary of MoSi2 (C11b), 2.44 per nm²", "Cl in place of Si at the (113) twin boundary of TiSi2 (C54), 2.79 per nm²", "Cl in place of Si at the (131) twin boundary of TiSi2 (C54), 2.74 per nm²", "Cl in place of Si at the Σ11 (113)[1-10] symmetric tilt boundary of CoSi2 (fluorite), 2.13 per nm²", "Cl in place of Si at the Σ3 (112)[1-10] symmetric tilt boundary of CoSi2 (fluorite), 2.89 per nm²", "Cl in place of Si at the Σ5 (310)[001] symmetric tilt boundary of CoSi2 (fluorite), 1.12 per nm²", "Cl in place of Si at the Σ9 (221)[1-10] symmetric tilt boundary of CoSi2 (fluorite), 2.36 per nm²", "Cl in place of Ti at the (011) twin boundary of TiSi2 (C54), 3.53 per nm²", "Cl in place of Ti at the (101) twin boundary of TiSi2 (C54), 2.49 per nm²", "Cl in place of Ti at the (113) twin boundary of TiSi2 (C54), 1.4 per nm²", "Cl in place of Ti at the (131) twin boundary of TiSi2 (C54), 2.74 per nm²"], "about": "Landauer transmission from plane-wave DFT, in r²SCAN, PBEsol and LAK (the meta-GGA of Lebeda, Aschebrock and Kümmel), across one flat, ordered boundary that r²SCAN relaxed from potentials' proposals. The resistance leaves out the perfect crystals' ballistic one. We found no usable measurement of what a known amount of an impurity adds to a boundary's resistance. On elemental metals' clean boundaries this method missed its lab check, as in earlier studies, since real polycrystals resisted up to several times as much. The guests are an ordered array, relaxed from the lowest site that a dilute search found."}, {"for": ["Cl at the Σ11 (113)[1-10] symmetric tilt boundary of Ir (fcc), 2.72 per nm²", "Cl at the Σ11 (113)[1-10] symmetric tilt boundary of W (bcc), 3.0 per nm²", "Cl at the Σ17 (530)[001] symmetric tilt boundary of W (bcc), 3.42 per nm²", "Cl at the Σ3 (111)[1-10] symmetric tilt boundary of Ir (fcc), 3.12 per nm²", "Cl at the Σ3 (111)[1-10] symmetric tilt boundary of W (bcc), 2.87 per nm²", "Cl at the Σ3 (112)[1-10] symmetric tilt boundary of Ir (fcc), 2.76 per nm²", "Cl at the Σ3 (112)[1-10] symmetric tilt boundary of W (bcc), 2.71 per nm²", "Cl at the Σ5 (001) twist boundary of Ir (fcc), 2.71 per nm²", "Cl at the Σ5 (210)[001] symmetric tilt boundary of Ir (fcc), 3.03 per nm²", "Cl at the Σ5 (210)[001] symmetric tilt boundary of W (bcc), 1.11 per nm²", "Cl at the Σ5 (310)[001] symmetric tilt boundary of Ir (fcc), 4.28 per nm²", "Cl at the Σ5 (310)[001] symmetric tilt boundary of W (bcc), 3.15 per nm²", "Cl at the Σ7 (321)[-111] symmetric tilt boundary of Ir (fcc), 3.62 per nm²", "Cl at the Σ9 (114)[1-10] symmetric tilt boundary of Ir (fcc), 3.19 per nm²", "Cl at the Σ9 (114)[1-10] symmetric tilt boundary of W (bcc), 2.35 per nm²", "Cl at the Σ9 (221)[1-10] symmetric tilt boundary of Ir (fcc), 2.25 per nm²", "Cl at the Σ9 (221)[1-10] symmetric tilt boundary of W (bcc), 1.11 per nm²"], "about": "Landauer transmission from plane-wave DFT, in r²SCAN, PBEsol, LAK (the meta-GGA of Lebeda, Aschebrock and Kümmel) and PBEsol+SOC (with spin–orbit coupling), across one flat, ordered boundary that r²SCAN relaxed from potentials' proposals. The resistance leaves out the perfect crystals' ballistic one. We found no usable measurement of what a known amount of an impurity adds to a boundary's resistance. On elemental metals' clean boundaries this method missed its lab check, as in earlier studies, since real polycrystals resisted up to several times as much. The guests are an ordered array, relaxed from the lowest site that a dilute search found."}], "members": [{"member": "Cl at the Σ11 (113)[1-10] symmetric tilt boundary of Cu (fcc), 3.14 per nm²", "note": "The clean boundary has 0.065 fΩ m² in r²SCAN. In r²SCAN and PBEsol and LAK this cell or the clean one lacks the second, refined self-consistent run, so their difference is less sure.", "r²SCAN": 692.0, "PBEsol": 668.0, "LAK": 687.0}, {"member": "Cl at the Σ11 (332)[1-10] symmetric tilt boundary of Cu (fcc), 3.34 per nm²", "note": "The clean boundary has 0.183 fΩ m² in r²SCAN. From its start at the searched site the grains slid by 0.1 Å, and neighbours' distances changed by up to 1.2 Å. So the boundary has changed its form, and the added resistance includes that. In r²SCAN and PBEsol and LAK this cell or the clean one lacks the second, refined self-consistent run, so their difference is less sure.", "r²SCAN": 182.0, "PBEsol": 172.0, "LAK": 185.0}, {"member": "Cl at the Σ13 (320)[001] symmetric tilt boundary of Cu (fcc), 4.34 per nm²", "note": "The clean boundary has 0.117 fΩ m² in r²SCAN. From its start at the searched site the grains slid by 0.5 Å, and neighbours' distances changed by up to 0.9 Å. So the boundary has changed its form, and the added resistance includes that. In r²SCAN and PBEsol and LAK this cell or the clean one lacks the second, refined self-consistent run, so their difference is less sure.", "r²SCAN": 691.0, "PBEsol": 651.0, "LAK": 703.0}, {"member": "Cl at the Σ13 (431)[-111] symmetric tilt boundary of Cu (fcc), 3.07 per nm²", "note": "The clean boundary has 0.141 fΩ m² in r²SCAN. In r²SCAN and PBEsol and LAK this cell or the clean one lacks the second, refined self-consistent run, so their difference is less sure.", "r²SCAN": 342.0, "PBEsol": 341.0, "LAK": 334.0}, {"member": "Cl at the Σ13 (510)[001] symmetric tilt boundary of Cu (fcc), 3.07 per nm²", "note": "The clean boundary has 0.112 fΩ m² in r²SCAN. In r²SCAN and PBEsol and LAK this cell or the clean one lacks the second, refined self-consistent run, so their difference is less sure.", "r²SCAN": 392.0, "PBEsol": 368.0, "LAK": 399.0}, {"member": "Cl at the Σ17 (410)[001] symmetric tilt boundary of Cu (fcc), 3.79 per nm²", "note": "The clean boundary has 0.129 fΩ m² in r²SCAN. From its start at the searched site the grains slid by 0.4 Å, and neighbours' distances changed by up to 0.4 Å. So the boundary has changed its form, and the added resistance includes that. In r²SCAN and PBEsol and LAK this cell or the clean one lacks the second, refined self-consistent run, so their difference is less sure.", "r²SCAN": 456.0, "PBEsol": 427.0, "LAK": 462.0}, {"member": "Cl at the Σ19 (331)[1-10] symmetric tilt boundary of Cu (fcc), 3.59 per nm²", "note": "The clean boundary has 0.255 fΩ m² in r²SCAN. From its start at the searched site the grains slid by 0.9 Å, and neighbours' distances changed by up to 1.1 Å. So the boundary has changed its form, and the added resistance includes that. In r²SCAN and PBEsol and LAK this cell or the clean one lacks the second, refined self-consistent run, so their difference is less sure.", "r²SCAN": 122.0, "PBEsol": 114.0, "LAK": 123.0}, {"member": "Cl at the Σ27 (115)[1-10] symmetric tilt boundary of Cu (fcc), 3.01 per nm²", "note": "The clean boundary has 0.121 fΩ m² in r²SCAN. The bicrystal in which it was searched was distorted even in its grains' middles, so thicker grains may have another form. From its start at the searched site the grains slid by 0.0 Å, and neighbours' distances changed by up to 1.0 Å. So the boundary has changed its form, and the added resistance includes that. In r²SCAN and PBEsol and LAK this cell or the clean one lacks the second, refined self-consistent run, so their difference is less sure.", "r²SCAN": 246.0, "PBEsol": 234.0, "LAK": 248.0}, {"member": "Cl at the Σ3 (111)[1-10] symmetric tilt boundary of Cu (fcc), 3.01 per nm²", "note": "The clean boundary has 0.0251 fΩ m² in r²SCAN. In r²SCAN the guest hardly binds to this boundary, if at all, so it wouldn't gather there. Its site lies 2.0 Å from the plane. In r²SCAN and PBEsol and LAK this cell or the clean one lacks the second, refined self-consistent run, so their difference is less sure.", "r²SCAN": 1900.0, "PBEsol": 1712.0, "LAK": 1915.0}, {"member": "Cl at the Σ3 (112)[1-10] symmetric tilt boundary of Cu (fcc), 3.19 per nm²", "note": "The clean boundary has 0.105 fΩ m² in r²SCAN. In r²SCAN and PBEsol and LAK this cell or the clean one lacks the second, refined self-consistent run, so their difference is less sure.", "r²SCAN": 600.0, "PBEsol": 564.0, "LAK": 600.0}, {"member": "Cl at the Σ5 (001) twist boundary of Cu (fcc), 3.13 per nm²", "note": "The clean boundary has 0.158 fΩ m² in r²SCAN. From its start at the searched site the grains slid by 0.4 Å, and neighbours' distances changed by up to 0.4 Å. So the boundary has changed its form, and the added resistance includes that. In r²SCAN and PBEsol and LAK this cell or the clean one lacks the second, refined self-consistent run, so their difference is less sure.", "r²SCAN": 265.0, "PBEsol": 252.0, "LAK": 278.0}, {"member": "Cl at the Σ5 (210)[001] symmetric tilt boundary of Cu (fcc), 3.5 per nm²", "note": "The clean boundary has 0.141 fΩ m² in r²SCAN. From its start at the searched site the grains slid by 1.0 Å, and neighbours' distances changed by up to 1.3 Å. So the boundary has changed its form, and the added resistance includes that. In r²SCAN and PBEsol and LAK this cell or the clean one lacks the second, refined self-consistent run, so their difference is less sure.", "r²SCAN": 451.0, "PBEsol": 429.0, "LAK": 457.0}, {"member": "Cl at the Σ5 (310)[001] symmetric tilt boundary of Cu (fcc), 2.47 per nm²", "note": "The clean boundary has 0.153 fΩ m² in r²SCAN.", "r²SCAN": 250.0, "PBEsol": 240.0, "LAK": 251.0}, {"member": "Cl at the Σ7 (111) twist boundary of Cu (fcc), 2.58 per nm²", "note": "The clean boundary has 0.104 fΩ m² in r²SCAN. From its start at the searched site the grains slid by 0.5 Å, and neighbours' distances changed by up to 1.7 Å. So the boundary has changed its form, and the added resistance includes that. In r²SCAN and PBEsol and LAK this cell or the clean one lacks the second, refined self-consistent run, so their difference is less sure.", "r²SCAN": 320.0, "PBEsol": 294.0, "LAK": 331.0}, {"member": "Cl at the Σ7 (321)[-111] symmetric tilt boundary of Cu (fcc), 4.18 per nm²", "note": "The clean boundary has 0.157 fΩ m² in r²SCAN. From its start at the searched site the grains slid by 1.2 Å, and neighbours' distances changed by up to 1.2 Å. So the boundary has changed its form, and the added resistance includes that. In r²SCAN and PBEsol and LAK this cell or the clean one lacks the second, refined self-consistent run, so their difference is less sure.", "r²SCAN": 577.0, "PBEsol": 547.0, "LAK": 582.0}, {"member": "Cl at the Σ9 (111)/(-1-15)[1-10] asymmetric tilt boundary of Cu (fcc), 3.01 per nm²", "note": "The clean boundary has 0.143 fΩ m² in r²SCAN. A lower candidate was set aside, since its grains had distorted to their middles or its relaxation hadn't ended. From its start at the searched site the grains slid by 0.3 Å, and neighbours' distances changed by up to 1.1 Å. So the boundary has changed its form, and the added resistance includes that. In r²SCAN and PBEsol and LAK this cell or the clean one lacks the second, refined self-consistent run, so their difference is less sure.", "r²SCAN": 228.0, "PBEsol": 213.0, "LAK": 230.0}, {"member": "Cl at the Σ9 (114)[1-10] symmetric tilt boundary of Cu (fcc), 3.69 per nm²", "note": "The clean boundary has 0.118 fΩ m² in r²SCAN. Few or none of the search's random starts led straight to this form, so a lower one may well exist. From its start at the searched site the grains slid by 0.3 Å, and neighbours' distances changed by up to 1.0 Å. So the boundary has changed its form, and the added resistance includes that. In r²SCAN and PBEsol and LAK this cell or the clean one lacks the second, refined self-consistent run, so their difference is less sure. An atom moved by 1.3 Å in the last relaxation, so this form differs from the bicrystal's.", "r²SCAN": 281.0, "PBEsol": 265.0, "LAK": 279.0}, {"member": "Cl at the Σ9 (221)[1-10] symmetric tilt boundary of Cu (fcc), 2.61 per nm²", "note": "The clean boundary has 0.248 fΩ m² in r²SCAN.", "r²SCAN": 152.0, "PBEsol": 144.0, "LAK": 154.0}, {"member": "Cl at the (10-11)[1-210] symmetric tilt boundary of Ru (hcp), 2.53 per nm²", "note": "The clean boundary has 0.284 fΩ m² in r²SCAN. In r²SCAN and PBEsol and LAK this cell or the clean one lacks the second, refined self-consistent run, so their difference is less sure.", "r²SCAN": 98.0, "PBEsol": 98.0, "LAK": 98.0}, {"member": "Cl at the (10-12)[1-210] symmetric tilt boundary of Ru (hcp), 2.92 per nm²", "note": "The clean boundary has 0.544 fΩ m² in r²SCAN. In r²SCAN and PBEsol and LAK this cell or the clean one lacks the second, refined self-consistent run, so their difference is less sure. In the transmission's longer slab r²SCAN leaves a force of 0.13 eV/Å on a relaxed atom.", "r²SCAN": 22.0, "PBEsol": 22.0, "LAK": 22.0}, {"member": "Cl at the (10-13)[1-210] symmetric tilt boundary of Ru (hcp), 2.25 per nm²", "note": "The clean boundary has 0.319 fΩ m² in r²SCAN. In r²SCAN and PBEsol and LAK this cell or the clean one lacks the second, refined self-consistent run, so their difference is less sure. In the transmission's longer slab r²SCAN leaves a force of 0.16 eV/Å on a relaxed atom.", "r²SCAN": 51.0, "PBEsol": 50.0, "LAK": 51.0}, {"member": "Cl at the (11-21)[1-100] symmetric tilt boundary of Ru (hcp), 2.39 per nm²", "note": "The clean boundary has 0.396 fΩ m² in r²SCAN.", "r²SCAN": 43.0, "PBEsol": 43.0, "LAK": 43.0}, {"member": "Cl at the (11-22)[1-100] symmetric tilt boundary of Ru (hcp), 4.23 per nm²", "note": "The clean boundary has 0.392 fΩ m² in r²SCAN. In r²SCAN and PBEsol and LAK this cell or the clean one lacks the second, refined self-consistent run, so their difference is less sure.", "r²SCAN": 69.0, "PBEsol": 69.0, "LAK": 69.0}, {"member": "Cl at the (11-23)[1-100] symmetric tilt boundary of Ru (hcp), 3.63 per nm²", "note": "The clean boundary has 0.649 fΩ m² in r²SCAN. From its start at the searched site the grains slid by 0.5 Å, and neighbours' distances changed by up to 0.4 Å. So the boundary has changed its form, and the added resistance includes that. In r²SCAN and PBEsol and LAK this cell or the clean one lacks the second, refined self-consistent run, so their difference is less sure. In the transmission's longer slab r²SCAN leaves a force of 0.12 eV/Å on a relaxed atom.", "r²SCAN": 23.0, "PBEsol": 23.0, "LAK": 23.0}, {"member": "Cl at the (11-24)[1-100] symmetric tilt boundary of Ru (hcp), 3.1 per nm²", "note": "The clean boundary has 0.743 fΩ m² in r²SCAN. In r²SCAN and PBEsol and LAK this cell or the clean one lacks the second, refined self-consistent run, so their difference is less sure. In the transmission's longer slab r²SCAN leaves a force of 0.17 eV/Å on a relaxed atom.", "r²SCAN": 18.0, "PBEsol": 18.0, "LAK": 19.0}, {"member": "Cl at the (20-21)[1-210] symmetric tilt boundary of Ru (hcp), 4.18 per nm²", "note": "The clean boundary has 0.466 fΩ m² in r²SCAN. From its start at the searched site the grains slid by 0.2 Å, and neighbours' distances changed by up to 1.3 Å. So the boundary has changed its form, and the added resistance includes that. In r²SCAN and PBEsol and LAK this cell or the clean one lacks the second, refined self-consistent run, so their difference is less sure. In the transmission's longer slab r²SCAN leaves a force of 0.17 eV/Å on a relaxed atom.", "r²SCAN": 51.0, "PBEsol": 49.0, "LAK": 52.0}, {"member": "Cl at the (21-31) twin boundary of Ru (hcp), 3.21 per nm²", "note": "The clean boundary has 0.767 fΩ m² in r²SCAN. In r²SCAN and PBEsol and LAK this cell or the clean one lacks the second, refined self-consistent run, so their difference is less sure.", "r²SCAN": 24.0, "PBEsol": 23.0, "LAK": 25.0}, {"member": "Cl at the Σ11 (113)[1-10] symmetric tilt boundary of Ir (fcc), 2.72 per nm²", "note": "The clean boundary has 0.284 fΩ m² in r²SCAN. In r²SCAN and PBEsol and LAK and PBEsol+SOC this cell or the clean one lacks the second, refined self-consistent run, so their difference is less sure.", "r²SCAN": 57.0, "PBEsol": 57.0, "LAK": 57.0, "PBEsol+SOC": 44.0}, {"member": "Cl at the Σ11 (113)[1-10] symmetric tilt boundary of Mo (bcc), 3.04 per nm²", "note": "The clean boundary has 0.858 fΩ m² in r²SCAN. From its start at the searched site the grains slid by 0.5 Å, and neighbours' distances changed by up to 1.5 Å. So the boundary has changed its form, and the added resistance includes that. In r²SCAN and PBEsol and LAK this cell or the clean one lacks the second, refined self-consistent run, so their difference is less sure. In the transmission's longer slab r²SCAN leaves a force of 0.17 eV/Å on a relaxed atom.", "r²SCAN": 47.0, "PBEsol": 45.0, "LAK": 48.0}, {"member": "Cl at the Σ11 (113)[1-10] symmetric tilt boundary of Rh (fcc), 2.78 per nm²", "note": "The clean boundary has 0.194 fΩ m² in r²SCAN.", "r²SCAN": 68.0, "PBEsol": 64.0, "LAK": 74.0}, {"member": "Cl at the Σ11 (113)[1-10] symmetric tilt boundary of W (bcc), 3.0 per nm²", "note": "The clean boundary has 1.34 fΩ m² in r²SCAN. From its start at the searched site the grains slid by 0.6 Å, and neighbours' distances changed by up to 1.5 Å. So the boundary has changed its form, and the added resistance includes that. The methods differ by more than twofold on what the guest adds, so its size is unsettled. In r²SCAN and PBEsol and LAK and PBEsol+SOC this cell or the clean one lacks the second, refined self-consistent run, so their difference is less sure.", "r²SCAN": 40.0, "PBEsol": 33.0, "LAK": 49.0, "PBEsol+SOC": 25.0}, {"member": "Cl at the Σ11 (332)[1-10] symmetric tilt boundary of Mo (bcc), 4.3 per nm²", "note": "The clean boundary has 0.914 fΩ m² in r²SCAN. In r²SCAN and PBEsol and LAK this cell or the clean one lacks the second, refined self-consistent run, so their difference is less sure. In the transmission's longer slab r²SCAN leaves a force of 0.12 eV/Å on a relaxed atom.", "r²SCAN": 11.0, "PBEsol": 8.0, "LAK": 13.0}, {"member": "Cl at the Σ13 (431)[-111] symmetric tilt boundary of Mo (bcc), 3.95 per nm²", "note": "The clean boundary has 0.811 fΩ m² in r²SCAN. In r²SCAN and PBEsol and LAK this cell or the clean one lacks the second, refined self-consistent run, so their difference is less sure. In the transmission's longer slab r²SCAN leaves a force of 0.12 eV/Å on a relaxed atom.", "r²SCAN": 37.0, "PBEsol": 36.0, "LAK": 37.0}, {"member": "Cl at the Σ13 (510)[001] symmetric tilt boundary of Mo (bcc), 3.95 per nm²", "note": "The clean boundary has 0.588 fΩ m² in r²SCAN. In r²SCAN and PBEsol and LAK this cell or the clean one lacks the second, refined self-consistent run, so their difference is less sure.", "r²SCAN": 114.0, "PBEsol": 116.0, "LAK": 112.0}, {"member": "Cl at the Σ17 (530)[001] symmetric tilt boundary of Mo (bcc), 3.46 per nm²", "note": "The clean boundary has 0.861 fΩ m² in r²SCAN. From its start at the searched site the grains slid by 0.4 Å, and neighbours' distances changed by up to 0.4 Å. So the boundary has changed its form, and the added resistance includes that. In r²SCAN and PBEsol and LAK this cell or the clean one lacks the second, refined self-consistent run, so their difference is less sure.", "r²SCAN": 50.0, "PBEsol": 48.0, "LAK": 48.0}, {"member": "Cl at the Σ17 (530)[001] symmetric tilt boundary of W (bcc), 3.42 per nm²", "note": "The clean boundary has 1.55 fΩ m² in r²SCAN. From its start at the searched site the grains slid by 0.5 Å, and neighbours' distances changed by up to 0.3 Å. So the boundary has changed its form, and the added resistance includes that. In r²SCAN and PBEsol and LAK and PBEsol+SOC this cell or the clean one lacks the second, refined self-consistent run, so their difference is less sure. In the transmission's longer slab r²SCAN leaves a force of 0.14 eV/Å on a relaxed atom.", "r²SCAN": 20.0, "PBEsol": 21.0, "LAK": 19.0, "PBEsol+SOC": 22.0}, {"member": "Cl at the Σ19 (116)[1-10] symmetric tilt boundary of Mo (bcc), 3.27 per nm²", "note": "The clean boundary has 0.851 fΩ m² in r²SCAN. From its start at the searched site the grains slid by 0.5 Å, and neighbours' distances changed by up to 0.8 Å. So the boundary has changed its form, and the added resistance includes that. In r²SCAN and PBEsol and LAK this cell or the clean one lacks the second, refined self-consistent run, so their difference is less sure.", "r²SCAN": 58.0, "PBEsol": 54.0, "LAK": 60.0}, {"member": "Cl at the Σ3 (110) twist boundary of Mo (bcc), 2.37 per nm²", "note": "The clean boundary has 0.76 fΩ m² in r²SCAN. From its start at the searched site the grains slid by 0.4 Å, and neighbours' distances changed by up to 0.4 Å. So the boundary has changed its form, and the added resistance includes that. In r²SCAN and PBEsol and LAK this cell or the clean one lacks the second, refined self-consistent run, so their difference is less sure.", "r²SCAN": 47.0, "PBEsol": 43.0, "LAK": 50.0}, {"member": "Cl at the Σ3 (111)[1-10] symmetric tilt boundary of Ir (fcc), 3.12 per nm²", "note": "The clean boundary has 0.0979 fΩ m² in r²SCAN. In r²SCAN and PBEsol and LAK and PBEsol+SOC this cell or the clean one lacks the second, refined self-consistent run, so their difference is less sure.", "r²SCAN": 262.0, "PBEsol": 260.0, "LAK": 264.0, "PBEsol+SOC": 189.0}, {"member": "Cl at the Σ3 (111)[1-10] symmetric tilt boundary of Mo (bcc), 2.91 per nm²", "note": "The clean boundary has 0.787 fΩ m² in r²SCAN. From its start at the searched site the grains slid by 0.6 Å, and neighbours' distances changed by up to 0.6 Å. So the boundary has changed its form, and the added resistance includes that. In r²SCAN and PBEsol and LAK this cell or the clean one lacks the second, refined self-consistent run, so their difference is less sure.", "r²SCAN": 27.0, "PBEsol": 22.0, "LAK": 31.0}, {"member": "Cl at the Σ3 (111)[1-10] symmetric tilt boundary of Rh (fcc), 3.2 per nm²", "note": "The clean boundary has 0.0737 fΩ m² in r²SCAN. In r²SCAN and PBEsol and LAK this cell or the clean one lacks the second, refined self-consistent run, so their difference is less sure.", "r²SCAN": 263.0, "PBEsol": 248.0, "LAK": 290.0}, {"member": "Cl at the Σ3 (111)[1-10] symmetric tilt boundary of W (bcc), 2.87 per nm²", "note": "The clean boundary has 1.47 fΩ m² in r²SCAN. From its start at the searched site the grains slid by 0.0 Å, and neighbours' distances changed by up to 0.6 Å. So the boundary has changed its form, and the added resistance includes that. The methods differ by more than twofold on what the guest adds, so its size is unsettled. In r²SCAN and PBEsol and LAK and PBEsol+SOC this cell or the clean one lacks the second, refined self-consistent run, so their difference is less sure. An atom moved by 0.4 Å in the last relaxation, so this form differs from the bicrystal's.", "r²SCAN": -15.0, "PBEsol": -15.0, "LAK": -20.0, "PBEsol+SOC": -4.0}, {"member": "Cl at the Σ3 (112)[1-10] symmetric tilt boundary of Ir (fcc), 2.76 per nm²", "note": "The clean boundary has 0.575 fΩ m² in r²SCAN. In r²SCAN and PBEsol and LAK and PBEsol+SOC this cell or the clean one lacks the second, refined self-consistent run, so their difference is less sure.", "r²SCAN": 22.0, "PBEsol": 21.0, "LAK": 23.0, "PBEsol+SOC": 19.0}, {"member": "Cl at the Σ3 (112)[1-10] symmetric tilt boundary of Mo (bcc), 2.74 per nm²", "note": "The clean boundary has 0.653 fΩ m² in r²SCAN. In the transmission's longer slab r²SCAN leaves a force of 0.13 eV/Å on a relaxed atom.", "r²SCAN": 41.0, "PBEsol": 38.0, "LAK": 44.0}, {"member": "Cl at the Σ3 (112)[1-10] symmetric tilt boundary of Rh (fcc), 2.83 per nm²", "note": "The clean boundary has 0.368 fΩ m² in r²SCAN. In r²SCAN and PBEsol and LAK this cell or the clean one lacks the second, refined self-consistent run, so their difference is less sure.", "r²SCAN": 34.0, "PBEsol": 28.0, "LAK": 40.0}, {"member": "Cl at the Σ3 (112)[1-10] symmetric tilt boundary of W (bcc), 2.71 per nm²", "note": "The clean boundary has 0.995 fΩ m² in r²SCAN. In r²SCAN and PBEsol and LAK and PBEsol+SOC this cell or the clean one lacks the second, refined self-consistent run, so their difference is less sure. In the transmission's longer slab r²SCAN leaves a force of 0.10 eV/Å on a relaxed atom.", "r²SCAN": 50.0, "PBEsol": 46.0, "LAK": 55.0, "PBEsol+SOC": 41.0}, {"member": "Cl at the Σ5 (001) twist boundary of Ir (fcc), 2.71 per nm²", "note": "The clean boundary has 0.604 fΩ m² in r²SCAN. In r²SCAN and PBEsol and LAK and PBEsol+SOC this cell or the clean one lacks the second, refined self-consistent run, so their difference is less sure.", "r²SCAN": 26.0, "PBEsol": 23.0, "LAK": 28.0, "PBEsol+SOC": 24.0}, {"member": "Cl at the Σ5 (001) twist boundary of Mo (bcc), 2.01 per nm²", "note": "The clean boundary has 1.12 fΩ m² in r²SCAN. In r²SCAN and PBEsol and LAK this cell or the clean one lacks the second, refined self-consistent run, so their difference is less sure. In the transmission's longer slab r²SCAN leaves a force of 0.12 eV/Å on a relaxed atom.", "r²SCAN": 26.0, "PBEsol": 23.0, "LAK": 26.0}, {"member": "Cl at the Σ5 (001) twist boundary of Rh (fcc), 2.77 per nm²", "note": "The clean boundary has 0.398 fΩ m² in r²SCAN. In r²SCAN and PBEsol and LAK this cell or the clean one lacks the second, refined self-consistent run, so their difference is less sure.", "r²SCAN": 32.0, "PBEsol": 28.0, "LAK": 38.0}, {"member": "Cl at the Σ5 (210)[001] symmetric tilt boundary of Ir (fcc), 3.03 per nm²", "note": "The clean boundary has 0.458 fΩ m² in r²SCAN. In PBEsol+SOC this cell or the clean one lacks the second, refined self-consistent run, so their difference is less sure.", "r²SCAN": 30.0, "PBEsol": 28.0, "LAK": 30.0, "PBEsol+SOC": 26.0}, {"member": "Cl at the Σ5 (210)[001] symmetric tilt boundary of Mo (bcc), 1.13 per nm²", "note": "The clean boundary has 0.946 fΩ m² in r²SCAN. In r²SCAN and PBEsol and LAK this cell or the clean one lacks the second, refined self-consistent run, so their difference is less sure.", "r²SCAN": -5.0, "PBEsol": -5.0, "LAK": -5.0}, {"member": "Cl at the Σ5 (210)[001] symmetric tilt boundary of Rh (fcc), 3.1 per nm²", "note": "The clean boundary has 0.309 fΩ m² in r²SCAN. In the transmission's longer slab r²SCAN leaves a force of 0.11 eV/Å on a relaxed atom.", "r²SCAN": 61.0, "PBEsol": 57.0, "LAK": 64.0}, {"member": "Cl at the Σ5 (210)[001] symmetric tilt boundary of W (bcc), 1.11 per nm²", "note": "The clean boundary has 1.41 fΩ m² in r²SCAN. In r²SCAN and PBEsol and LAK and PBEsol+SOC this cell or the clean one lacks the second, refined self-consistent run, so their difference is less sure. In the transmission's longer slab r²SCAN leaves a force of 0.14 eV/Å on a relaxed atom.", "r²SCAN": -1.0, "PBEsol": -2.0, "LAK": 3.0, "PBEsol+SOC": -1.0}, {"member": "Cl at the Σ5 (310)[001] symmetric tilt boundary of Ir (fcc), 4.28 per nm²", "note": "The clean boundary has 0.789 fΩ m² in r²SCAN. From its start at the searched site the grains slid by 0.6 Å, and neighbours' distances changed by up to 0.4 Å. So the boundary has changed its form, and the added resistance includes that. The methods differ by more than twofold on what the guest adds, so its size is unsettled. In r²SCAN and PBEsol and LAK and PBEsol+SOC this cell or the clean one lacks the second, refined self-consistent run, so their difference is less sure. In the transmission's longer slab r²SCAN leaves a force of 0.11 eV/Å on a relaxed atom.", "r²SCAN": 19.0, "PBEsol": 16.0, "LAK": 19.0, "PBEsol+SOC": 9.0}, {"member": "Cl at the Σ5 (310)[001] symmetric tilt boundary of Mo (bcc), 3.19 per nm²", "note": "The clean boundary has 0.668 fΩ m² in r²SCAN. In r²SCAN and PBEsol and LAK this cell or the clean one lacks the second, refined self-consistent run, so their difference is less sure.", "r²SCAN": 34.0, "PBEsol": 35.0, "LAK": 34.0}, {"member": "Cl at the Σ5 (310)[001] symmetric tilt boundary of Rh (fcc), 4.38 per nm²", "note": "The clean boundary has 0.525 fΩ m² in r²SCAN. From its start at the searched site the grains slid by 1.2 Å, and neighbours' distances changed by up to 0.8 Å. So the boundary has changed its form, and the added resistance includes that. The methods differ by more than twofold on what the guest adds, so its size is unsettled. In r²SCAN and PBEsol and LAK this cell or the clean one lacks the second, refined self-consistent run, so their difference is less sure. In the transmission's longer slab r²SCAN leaves a force of 0.12 eV/Å on a relaxed atom.", "r²SCAN": 15.0, "PBEsol": 8.0, "LAK": 23.0}, {"member": "Cl at the Σ5 (310)[001] symmetric tilt boundary of W (bcc), 3.15 per nm²", "note": "The clean boundary has 1.13 fΩ m² in r²SCAN. From its start at the searched site the grains slid by 0.6 Å, and neighbours' distances changed by up to 0.5 Å. So the boundary has changed its form, and the added resistance includes that. In r²SCAN and PBEsol and LAK and PBEsol+SOC this cell or the clean one lacks the second, refined self-consistent run, so their difference is less sure.", "r²SCAN": 45.0, "PBEsol": 40.0, "LAK": 67.0, "PBEsol+SOC": 42.0}, {"member": "Cl at the Σ7 (0001) twist boundary of Ru (hcp), 2.26 per nm²", "note": "The clean boundary has 0.627 fΩ m² in r²SCAN. From its start at the searched site the grains slid by 0.8 Å, and neighbours' distances changed by up to 0.9 Å. So the boundary has changed its form, and the added resistance includes that. In r²SCAN and PBEsol and LAK this cell or the clean one lacks the second, refined self-consistent run, so their difference is less sure.", "r²SCAN": 5.0, "PBEsol": 5.0, "LAK": 5.0}, {"member": "Cl at the Σ7 (21-30)[0001] symmetric tilt boundary of Ru (hcp), 3.28 per nm²", "note": "The clean boundary has 0.576 fΩ m² in r²SCAN. From its start at the searched site the grains slid by 0.4 Å, and neighbours' distances changed by up to 0.3 Å. So the boundary has changed its form, and the added resistance includes that.", "r²SCAN": 72.0, "PBEsol": 71.0, "LAK": 73.0}, {"member": "Cl at the Σ7 (321)[-111] symmetric tilt boundary of Ir (fcc), 3.62 per nm²", "note": "The clean boundary has 0.755 fΩ m² in r²SCAN. From its start at the searched site the grains slid by 0.4 Å, and neighbours' distances changed by up to 0.2 Å. So the boundary has changed its form, and the added resistance includes that. In r²SCAN and PBEsol and LAK and PBEsol+SOC this cell or the clean one lacks the second, refined self-consistent run, so their difference is less sure.", "r²SCAN": 0.0, "PBEsol": 1.0, "LAK": -2.0, "PBEsol+SOC": 2.0}, {"member": "Cl at the Σ7 (321)[-111] symmetric tilt boundary of Mo (bcc), 2.69 per nm²", "note": "The clean boundary has 0.767 fΩ m² in r²SCAN. In r²SCAN and PBEsol and LAK this cell or the clean one lacks the second, refined self-consistent run, so their difference is less sure. In the transmission's longer slab r²SCAN leaves a force of 0.11 eV/Å on a relaxed atom.", "r²SCAN": 46.0, "PBEsol": 44.0, "LAK": 48.0}, {"member": "Cl at the Σ7 (321)[-111] symmetric tilt boundary of Rh (fcc), 3.7 per nm²", "note": "The clean boundary has 0.503 fΩ m² in r²SCAN. From its start at the searched site the grains slid by 0.5 Å, and neighbours' distances changed by up to 0.2 Å. So the boundary has changed its form, and the added resistance includes that. In r²SCAN and PBEsol and LAK this cell or the clean one lacks the second, refined self-consistent run, so their difference is less sure.", "r²SCAN": 7.0, "PBEsol": 5.0, "LAK": 9.0}, {"member": "Cl at the Σ9 (114)[1-10] symmetric tilt boundary of Ir (fcc), 3.19 per nm²", "note": "The clean boundary has 0.55 fΩ m² in r²SCAN. Few or none of the search's random starts led straight to this form, so a lower one may well exist. In r²SCAN and PBEsol and LAK and PBEsol+SOC this cell or the clean one lacks the second, refined self-consistent run, so their difference is less sure.", "r²SCAN": 32.0, "PBEsol": 32.0, "LAK": 33.0, "PBEsol+SOC": 32.0}, {"member": "Cl at the Σ9 (114)[1-10] symmetric tilt boundary of Mo (bcc), 2.37 per nm²", "note": "The clean boundary has 0.891 fΩ m² in r²SCAN. In LAK: the program didn't reach its target for the k-points.", "r²SCAN": 21.0, "PBEsol": 22.0, "LAK": 20.0}, {"member": "Cl at the Σ9 (114)[1-10] symmetric tilt boundary of Rh (fcc), 3.26 per nm²", "note": "The clean boundary has 0.41 fΩ m² in r²SCAN. From its start at the searched site the grains slid by 0.0 Å, and neighbours' distances changed by up to 0.8 Å. So the boundary has changed its form, and the added resistance includes that. In r²SCAN and PBEsol and LAK this cell or the clean one lacks the second, refined self-consistent run, so their difference is less sure. An atom moved by 0.2 Å in the last relaxation, so this form differs from the bicrystal's.", "r²SCAN": 27.0, "PBEsol": 26.0, "LAK": 29.0}, {"member": "Cl at the Σ9 (114)[1-10] symmetric tilt boundary of W (bcc), 2.35 per nm²", "note": "The clean boundary has 1.32 fΩ m² in r²SCAN. In r²SCAN and PBEsol and LAK and PBEsol+SOC this cell or the clean one lacks the second, refined self-consistent run, so their difference is less sure. In the transmission's longer slab r²SCAN leaves a force of 0.10 eV/Å on a relaxed atom.", "r²SCAN": 31.0, "PBEsol": 30.0, "LAK": 26.0, "PBEsol+SOC": 22.0}, {"member": "Cl at the Σ9 (221)[1-10] symmetric tilt boundary of Ir (fcc), 2.25 per nm²", "note": "The clean boundary has 0.634 fΩ m² in r²SCAN. In r²SCAN and PBEsol and LAK and PBEsol+SOC this cell or the clean one lacks the second, refined self-consistent run, so their difference is less sure.", "r²SCAN": 12.0, "PBEsol": 13.0, "LAK": 12.0, "PBEsol+SOC": 9.0}, {"member": "Cl at the Σ9 (221)[1-10] symmetric tilt boundary of Mo (bcc), 3.36 per nm²", "note": "The clean boundary has 0.894 fΩ m² in r²SCAN. In r²SCAN and PBEsol and LAK this cell or the clean one lacks the second, refined self-consistent run, so their difference is less sure. In the transmission's longer slab r²SCAN leaves a force of 0.10 eV/Å on a relaxed atom.", "r²SCAN": 53.0, "PBEsol": 51.0, "LAK": 57.0}, {"member": "Cl at the Σ9 (221)[1-10] symmetric tilt boundary of Rh (fcc), 2.31 per nm²", "note": "The clean boundary has 0.404 fΩ m² in r²SCAN. In r²SCAN and PBEsol and LAK this cell or the clean one lacks the second, refined self-consistent run, so their difference is less sure.", "r²SCAN": 15.0, "PBEsol": 15.0, "LAK": 16.0}, {"member": "Cl at the Σ9 (221)[1-10] symmetric tilt boundary of W (bcc), 1.11 per nm²", "note": "The clean boundary has 1.84 fΩ m² in r²SCAN. In r²SCAN and PBEsol and LAK and PBEsol+SOC this cell or the clean one lacks the second, refined self-consistent run, so their difference is less sure. In the transmission's longer slab r²SCAN leaves a force of 0.15 eV/Å on a relaxed atom.", "r²SCAN": 8.0, "PBEsol": 7.0, "LAK": 8.0, "PBEsol+SOC": 4.0}, {"member": "Cl in place of Al at the (101)[010] symmetric tilt boundary of CuAl2 (θ phase), 4.34 per nm²", "note": "The clean boundary has 0.669 fΩ m² in r²SCAN. In r²SCAN and PBEsol and LAK this cell or the clean one lacks the second, refined self-consistent run, so their difference is less sure.", "r²SCAN": 56.0, "PBEsol": 51.0, "LAK": 58.0}, {"member": "Cl in place of Al at the (112)[1-10] symmetric tilt boundary of CuAl2 (θ phase), 1.21 per nm²", "note": "The clean boundary has 0.588 fΩ m² in r²SCAN. Its disturbed atoms lie in separate layers, or spread over more than 9 Å, so it may include a fault beside the named boundary, and its values are those of the whole. Few or none of the search's random starts led straight to this form, so a lower one may well exist. In r²SCAN and PBEsol and LAK this cell or the clean one lacks the second, refined self-consistent run, so their difference is less sure.", "r²SCAN": 37.0, "PBEsol": 40.0, "LAK": 38.0}, {"member": "Cl in place of Al at the (211) twin boundary of CuAl2 (θ phase), 2.71 per nm²", "note": "The clean boundary has 0.914 fΩ m² in r²SCAN. Its disturbed atoms lie in separate layers, or spread over more than 9 Å, so it may include a fault beside the named boundary, and its values are those of the whole. From its start at the searched site the grains slid by 0.4 Å, and neighbours' distances changed by up to 0.5 Å. So the boundary has changed its form, and the added resistance includes that. In r²SCAN and PBEsol and LAK this cell or the clean one lacks the second, refined self-consistent run, so their difference is less sure.", "r²SCAN": 18.0, "PBEsol": 17.0, "LAK": 18.0}, {"member": "Cl in place of Al at the Σ11 (113)[1-10] symmetric tilt boundary of Al3Sc (L12), 1.81 per nm²", "note": "The clean boundary has 1.74 fΩ m² in r²SCAN. In r²SCAN and PBEsol and LAK this cell or the clean one lacks the second, refined self-consistent run, so their difference is less sure.", "r²SCAN": -8.0, "PBEsol": -9.0, "LAK": -9.0}, {"member": "Cl in place of Al at the Σ3 (111)[1-10] symmetric tilt boundary of NiAl (CsCl type), 3.52 per nm²", "note": "The clean boundary has 0.7 fΩ m² in r²SCAN. From its start at the searched site the grains slid by 0.2 Å, and neighbours' distances changed by up to 0.7 Å. So the boundary has changed its form, and the added resistance includes that. In r²SCAN and PBEsol and LAK this cell or the clean one lacks the second, refined self-consistent run, so their difference is less sure.", "r²SCAN": 74.0, "PBEsol": 70.0, "LAK": 77.0}, {"member": "Cl in place of Al at the Σ3 (111)[1-10] symmetric tilt boundary of RuAl (CsCl type), 3.24 per nm²", "note": "The clean boundary has 1.5 fΩ m² in r²SCAN. In r²SCAN and PBEsol and LAK this cell or the clean one lacks the second, refined self-consistent run, so their difference is less sure. An atom moved by 0.3 Å in the last relaxation, so this form differs from the bicrystal's.", "r²SCAN": 4.0, "PBEsol": 2.0, "LAK": 7.0}, {"member": "Cl in place of Al at the Σ3 (112)[1-10] symmetric tilt boundary of Al3Sc (L12), 1.22 per nm²", "note": "The clean boundary has 1.78 fΩ m² in r²SCAN. In r²SCAN and PBEsol and LAK this cell or the clean one lacks the second, refined self-consistent run, so their difference is less sure. In the transmission's longer slab r²SCAN leaves a force of 0.10 eV/Å on a relaxed atom.", "r²SCAN": 10.0, "PBEsol": 8.0, "LAK": 12.0}, {"member": "Cl in place of Al at the Σ3 (112)[1-10] symmetric tilt boundary of NiAl (CsCl type), 2.49 per nm²", "note": "The clean boundary has 0.291 fΩ m² in r²SCAN. In r²SCAN and PBEsol and LAK this cell or the clean one lacks the second, refined self-consistent run, so their difference is less sure.", "r²SCAN": 104.0, "PBEsol": 108.0, "LAK": 98.0}, {"member": "Cl in place of Al at the Σ3 (112)[1-10] symmetric tilt boundary of RuAl (CsCl type), 2.29 per nm²", "note": "The clean boundary has 0.655 fΩ m² in r²SCAN. In r²SCAN and PBEsol and LAK this cell or the clean one lacks the second, refined self-consistent run, so their difference is less sure.", "r²SCAN": 52.0, "PBEsol": 51.0, "LAK": 52.0}, {"member": "Cl in place of Al at the Σ5 (210)[001] symmetric tilt boundary of Al3Sc (L12), 2.68 per nm²", "note": "The clean boundary has 1.54 fΩ m² in r²SCAN. From its start at the searched site the grains slid by 0.6 Å, and neighbours' distances changed by up to 0.3 Å. So the boundary has changed its form, and the added resistance includes that.", "r²SCAN": 37.0, "PBEsol": 35.0, "LAK": 39.0}, {"member": "Cl in place of Al at the Σ5 (210)[001] symmetric tilt boundary of NiAl (CsCl type), 2.73 per nm²", "note": "The clean boundary has 0.817 fΩ m² in r²SCAN. In r²SCAN and PBEsol and LAK this cell or the clean one lacks the second, refined self-consistent run, so their difference is less sure.", "r²SCAN": 16.0, "PBEsol": 17.0, "LAK": 17.0}, {"member": "Cl in place of Al at the Σ5 (210)[001] symmetric tilt boundary of RuAl (CsCl type), 2.51 per nm²", "note": "The clean boundary has 1.81 fΩ m² in r²SCAN. In r²SCAN and PBEsol and LAK this cell or the clean one lacks the second, refined self-consistent run, so their difference is less sure. In the transmission's longer slab r²SCAN leaves a force of 0.16 eV/Å on a relaxed atom.", "r²SCAN": 4.0, "PBEsol": 2.0, "LAK": 5.0}, {"member": "Cl in place of Al at the Σ5 (310)[001] symmetric tilt boundary of Al3Sc (L12), 1.89 per nm²", "note": "The clean boundary has 1.79 fΩ m² in r²SCAN. In r²SCAN and PBEsol and LAK this cell or the clean one lacks the second, refined self-consistent run, so their difference is less sure.", "r²SCAN": 1.0, "PBEsol": 1.0, "LAK": 1.0}, {"member": "Cl in place of Al at the Σ5 (310)[001] symmetric tilt boundary of CuAl2 (θ phase), 2.2 per nm²", "note": "The clean boundary has 0.502 fΩ m² in r²SCAN. Its disturbed atoms lie in separate layers, or spread over more than 9 Å, so it may include a fault beside the named boundary, and its values are those of the whole. In r²SCAN and PBEsol and LAK this cell or the clean one lacks the second, refined self-consistent run, so their difference is less sure.", "r²SCAN": 60.0, "PBEsol": 68.0, "LAK": 61.0}, {"member": "Cl in place of Al at the Σ5 (310)[001] symmetric tilt boundary of NiAl (CsCl type), 3.86 per nm²", "note": "The clean boundary has 0.575 fΩ m² in r²SCAN. From its start at the searched site the grains slid by 0.5 Å, and neighbours' distances changed by up to 1.6 Å. So the boundary has changed its form, and the added resistance includes that. In r²SCAN and PBEsol and LAK this cell or the clean one lacks the second, refined self-consistent run, so their difference is less sure.", "r²SCAN": 169.0, "PBEsol": 155.0, "LAK": 184.0}, {"member": "Cl in place of Al at the Σ5 (310)[001] symmetric tilt boundary of RuAl (CsCl type), 3.55 per nm²", "note": "The clean boundary has 2.38 fΩ m² in r²SCAN. The methods differ by more than twofold on what the guest adds, so its size is unsettled. In the transmission's longer slab r²SCAN leaves a force of 0.11 eV/Å on a relaxed atom.", "r²SCAN": 5.0, "PBEsol": 2.0, "LAK": 9.0}, {"member": "Cl in place of Al at the Σ7 (321)[-111] symmetric tilt boundary of NiAl (CsCl type), 3.26 per nm²", "note": "The clean boundary has 0.739 fΩ m² in r²SCAN. From its start at the searched site the grains slid by 0.6 Å, and neighbours' distances changed by up to 0.5 Å. So the boundary has changed its form, and the added resistance includes that. In r²SCAN and PBEsol and LAK this cell or the clean one lacks the second, refined self-consistent run, so their difference is less sure.", "r²SCAN": 31.0, "PBEsol": 33.0, "LAK": 25.0}, {"member": "Cl in place of Al at the Σ7 (321)[-111] symmetric tilt boundary of RuAl (CsCl type), 3.0 per nm²", "note": "The clean boundary has 1.12 fΩ m² in r²SCAN. From its start at the searched site the grains slid by 1.0 Å, and neighbours' distances changed by up to 1.2 Å. So the boundary has changed its form, and the added resistance includes that. In r²SCAN and PBEsol and LAK this cell or the clean one lacks the second, refined self-consistent run, so their difference is less sure.", "r²SCAN": 50.0, "PBEsol": 43.0, "LAK": 54.0}, {"member": "Cl in place of Al at the Σ9 (221)[1-10] symmetric tilt boundary of NiAl (CsCl type), 4.06 per nm²", "note": "The clean boundary has 1.11 fΩ m² in r²SCAN. Few or none of the search's random starts led straight to this form, so a lower one may well exist. In r²SCAN and PBEsol and LAK this cell or the clean one lacks the second, refined self-consistent run, so their difference is less sure.", "r²SCAN": 37.0, "PBEsol": 36.0, "LAK": 36.0}, {"member": "Cl in place of Al at the Σ9 (221)[1-10] symmetric tilt boundary of RuAl (CsCl type), 3.75 per nm²", "note": "The clean boundary has 0.85 fΩ m² in r²SCAN. In r²SCAN and PBEsol and LAK this cell or the clean one lacks the second, refined self-consistent run, so their difference is less sure.", "r²SCAN": 89.0, "PBEsol": 82.0, "LAK": 91.0}, {"member": "Cl in place of Co at the Σ11 (113)[1-10] symmetric tilt boundary of CoSi2 (fluorite), 2.13 per nm²", "note": "The clean boundary has 1.96 fΩ m² in r²SCAN. From its start at the searched site the grains slid by 0.1 Å, and neighbours' distances changed by up to 0.6 Å. So the boundary has changed its form, and the added resistance includes that.", "r²SCAN": 54.0, "PBEsol": 52.0, "LAK": 57.0}, {"member": "Cl in place of Co at the Σ3 (112)[1-10] symmetric tilt boundary of CoSi2 (fluorite), 2.89 per nm²", "note": "The clean boundary has 1.71 fΩ m² in r²SCAN. From its start at the searched site the grains slid by 0.6 Å, and neighbours' distances changed by up to 0.9 Å. So the boundary has changed its form, and the added resistance includes that. In r²SCAN and PBEsol and LAK this cell or the clean one lacks the second, refined self-consistent run, so their difference is less sure.", "r²SCAN": 40.0, "PBEsol": 37.0, "LAK": 40.0}, {"member": "Cl in place of Co at the Σ5 (310)[001] symmetric tilt boundary of CoSi2 (fluorite), 1.12 per nm²", "note": "The clean boundary has 2.35 fΩ m² in r²SCAN. Few or none of the search's random starts led straight to this form, so a lower one may well exist. In r²SCAN and PBEsol and LAK this cell or the clean one lacks the second, refined self-consistent run, so their difference is less sure.", "r²SCAN": 1.0, "PBEsol": 2.0, "LAK": 1.0}, {"member": "Cl in place of Co at the Σ9 (221)[1-10] symmetric tilt boundary of CoSi2 (fluorite), 2.36 per nm²", "note": "The clean boundary has 1.98 fΩ m² in r²SCAN. In r²SCAN the guest hardly binds to this boundary, if at all, so it wouldn't gather there. Its site lies 0.5 Å from the plane. From its start at the searched site the grains slid by 0.2 Å, and neighbours' distances changed by up to 0.7 Å. So the boundary has changed its form, and the added resistance includes that. In r²SCAN and PBEsol and LAK this cell or the clean one lacks the second, refined self-consistent run, so their difference is less sure.", "r²SCAN": 80.0, "PBEsol": 74.0, "LAK": 82.0}, {"member": "Cl in place of Cu at the (101)[010] symmetric tilt boundary of CuAl2 (θ phase), 4.34 per nm²", "note": "The clean boundary has 0.67 fΩ m² in r²SCAN. From its start at the searched site the grains slid by 0.1 Å, and neighbours' distances changed by up to 2.5 Å. So the boundary has changed its form, and the added resistance includes that.", "r²SCAN": 43.0, "PBEsol": 38.0, "LAK": 45.0}, {"member": "Cl in place of Cu at the (112)[1-10] symmetric tilt boundary of CuAl2 (θ phase), 1.21 per nm²", "note": "The clean boundary has 0.588 fΩ m² in r²SCAN. Its disturbed atoms lie in separate layers, or spread over more than 9 Å, so it may include a fault beside the named boundary, and its values are those of the whole. Few or none of the search's random starts led straight to this form, so a lower one may well exist. In r²SCAN and PBEsol and LAK this cell or the clean one lacks the second, refined self-consistent run, so their difference is less sure. In the transmission's longer slab r²SCAN leaves a force of 0.10 eV/Å on a relaxed atom.", "r²SCAN": 35.0, "PBEsol": 38.0, "LAK": 35.0}, {"member": "Cl in place of Cu at the (211) twin boundary of CuAl2 (θ phase), 2.71 per nm²", "note": "The clean boundary has 0.914 fΩ m² in r²SCAN. Its disturbed atoms lie in separate layers, or spread over more than 9 Å, so it may include a fault beside the named boundary, and its values are those of the whole. From its start at the searched site the grains slid by 0.2 Å, and neighbours' distances changed by up to 1.5 Å. So the boundary has changed its form, and the added resistance includes that. In r²SCAN and PBEsol and LAK this cell or the clean one lacks the second, refined self-consistent run, so their difference is less sure.", "r²SCAN": 18.0, "PBEsol": 14.0, "LAK": 19.0}, {"member": "Cl in place of Cu at the Σ5 (310)[001] symmetric tilt boundary of CuAl2 (θ phase), 2.2 per nm²", "note": "The clean boundary has 0.502 fΩ m² in r²SCAN. Its disturbed atoms lie in separate layers, or spread over more than 9 Å, so it may include a fault beside the named boundary, and its values are those of the whole. From its start at the searched site the grains slid by 0.4 Å, and neighbours' distances changed by up to 1.0 Å. So the boundary has changed its form, and the added resistance includes that. In r²SCAN and PBEsol and LAK this cell or the clean one lacks the second, refined self-consistent run, so their difference is less sure.", "r²SCAN": 145.0, "PBEsol": 153.0, "LAK": 146.0}, {"member": "Cl in place of Mo at the (112)[1-10] symmetric tilt boundary of MoSi2 (C11b), 2.44 per nm²", "note": "The clean boundary has 14.8 fΩ m² in r²SCAN. In r²SCAN and PBEsol and LAK this cell or the clean one lacks the second, refined self-consistent run, so their difference is less sure. That matters more in this crystal. In the transmission's longer slab r²SCAN leaves a force of 0.12 eV/Å on a relaxed atom. In r²SCAN, PBEsol and LAK: a crystal has few channels. ", "r²SCAN": -9.0, "PBEsol": -9.0, "LAK": -11.0}, {"member": "Cl in place of Ni at the (011) twin boundary of NiSi (MnP type), 3.01 per nm²", "note": "The clean boundary has 1.84 fΩ m² in r²SCAN. In r²SCAN and PBEsol and LAK this cell or the clean one lacks the second, refined self-consistent run, so their difference is less sure.", "r²SCAN": 39.0, "PBEsol": 39.0, "LAK": 41.0}, {"member": "Cl in place of Ni at the (101) twin boundary of NiSi (MnP type), 0.99 per nm²", "note": "The clean boundary has 1.67 fΩ m² in r²SCAN. Few or none of the search's random starts led straight to this form, so a lower one may well exist. In r²SCAN and PBEsol and LAK this cell or the clean one lacks the second, refined self-consistent run, so their difference is less sure.", "r²SCAN": -2.0, "PBEsol": -1.0, "LAK": -3.0}, {"member": "Cl in place of Ni at the (110) twin boundary of NiSi (MnP type), 2.94 per nm²", "note": "The clean boundary has 1.17 fΩ m² in r²SCAN. From its start at the searched site the grains slid by 0.5 Å, and neighbours' distances changed by up to 0.6 Å. So the boundary has changed its form, and the added resistance includes that.", "r²SCAN": 68.0, "PBEsol": 66.0, "LAK": 68.0}, {"member": "Cl in place of Ni at the (111) twin boundary of NiSi (MnP type), 2.63 per nm²", "note": "The clean boundary has 1.55 fΩ m² in r²SCAN. In r²SCAN and PBEsol and LAK this cell or the clean one lacks the second, refined self-consistent run, so their difference is less sure.", "r²SCAN": 26.0, "PBEsol": 26.0, "LAK": 25.0}, {"member": "Cl in place of Ni at the Σ3 (111)[1-10] symmetric tilt boundary of NiAl (CsCl type), 3.52 per nm²", "note": "The clean boundary has 0.7 fΩ m² in r²SCAN. From its start at the searched site the grains slid by 0.8 Å, and neighbours' distances changed by up to 1.0 Å. So the boundary has changed its form, and the added resistance includes that. In r²SCAN and PBEsol and LAK this cell or the clean one lacks the second, refined self-consistent run, so their difference is less sure.", "r²SCAN": 186.0, "PBEsol": 168.0, "LAK": 201.0}, {"member": "Cl in place of Ni at the Σ3 (112)[1-10] symmetric tilt boundary of NiAl (CsCl type), 2.49 per nm²", "note": "The clean boundary has 0.29 fΩ m² in r²SCAN. From its start at the searched site the grains slid by 0.3 Å, and neighbours' distances changed by up to 0.6 Å. So the boundary has changed its form, and the added resistance includes that.", "r²SCAN": 174.0, "PBEsol": 173.0, "LAK": 170.0}, {"member": "Cl in place of Ni at the Σ5 (210)[001] symmetric tilt boundary of NiAl (CsCl type), 2.73 per nm²", "note": "The clean boundary has 0.817 fΩ m² in r²SCAN. From its start at the searched site the grains slid by 0.7 Å, and neighbours' distances changed by up to 1.1 Å. So the boundary has changed its form, and the added resistance includes that. In r²SCAN and PBEsol and LAK this cell or the clean one lacks the second, refined self-consistent run, so their difference is less sure.", "r²SCAN": 56.0, "PBEsol": 52.0, "LAK": 58.0}, {"member": "Cl in place of Ni at the Σ5 (310)[001] symmetric tilt boundary of NiAl (CsCl type), 3.86 per nm²", "note": "The clean boundary has 0.574 fΩ m² in r²SCAN. From its start at the searched site the grains slid by 0.4 Å, and neighbours' distances changed by up to 0.3 Å. So the boundary has changed its form, and the added resistance includes that.", "r²SCAN": 91.0, "PBEsol": 87.0, "LAK": 91.0}, {"member": "Cl in place of Ni at the Σ7 (321)[-111] symmetric tilt boundary of NiAl (CsCl type), 3.26 per nm²", "note": "The clean boundary has 0.739 fΩ m² in r²SCAN. From its start at the searched site the grains slid by 0.5 Å, and neighbours' distances changed by up to 0.5 Å. So the boundary has changed its form, and the added resistance includes that. In r²SCAN and PBEsol and LAK this cell or the clean one lacks the second, refined self-consistent run, so their difference is less sure.", "r²SCAN": 67.0, "PBEsol": 62.0, "LAK": 64.0}, {"member": "Cl in place of Ni at the Σ9 (221)[1-10] symmetric tilt boundary of NiAl (CsCl type), 4.06 per nm²", "note": "The clean boundary has 1.11 fΩ m² in r²SCAN. Few or none of the search's random starts led straight to this form, so a lower one may well exist. From its start at the searched site the grains slid by 0.9 Å, and neighbours' distances changed by up to 1.3 Å. So the boundary has changed its form, and the added resistance includes that. In r²SCAN and PBEsol and LAK this cell or the clean one lacks the second, refined self-consistent run, so their difference is less sure.", "r²SCAN": 93.0, "PBEsol": 82.0, "LAK": 101.0}, {"member": "Cl in place of Ru at the Σ3 (111)[1-10] symmetric tilt boundary of RuAl (CsCl type), 3.24 per nm²", "note": "The clean boundary has 1.5 fΩ m² in r²SCAN. From its start at the searched site the grains slid by 0.4 Å, and neighbours' distances changed by up to 0.9 Å. So the boundary has changed its form, and the added resistance includes that. The methods differ by more than twofold on what the guest adds, so its size is unsettled. In r²SCAN and PBEsol and LAK this cell or the clean one lacks the second, refined self-consistent run, so their difference is less sure.", "r²SCAN": 8.0, "PBEsol": -1.0, "LAK": 18.0}, {"member": "Cl in place of Ru at the Σ3 (112)[1-10] symmetric tilt boundary of RuAl (CsCl type), 2.29 per nm²", "note": "The clean boundary has 0.655 fΩ m² in r²SCAN. In r²SCAN and PBEsol and LAK this cell or the clean one lacks the second, refined self-consistent run, so their difference is less sure.", "r²SCAN": 121.0, "PBEsol": 111.0, "LAK": 129.0}, {"member": "Cl in place of Ru at the Σ5 (210)[001] symmetric tilt boundary of RuAl (CsCl type), 2.51 per nm²", "note": "The clean boundary has 1.81 fΩ m² in r²SCAN. From its start at the searched site the grains slid by 0.3 Å, and neighbours' distances changed by up to 1.5 Å. So the boundary has changed its form, and the added resistance includes that. In r²SCAN and PBEsol and LAK this cell or the clean one lacks the second, refined self-consistent run, so their difference is less sure. In the transmission's longer slab r²SCAN leaves a force of 0.16 eV/Å on a relaxed atom.", "r²SCAN": -2.0, "PBEsol": -3.0, "LAK": -2.0}, {"member": "Cl in place of Ru at the Σ5 (310)[001] symmetric tilt boundary of RuAl (CsCl type), 3.55 per nm²", "note": "The clean boundary has 2.38 fΩ m² in r²SCAN. In the transmission's longer slab r²SCAN leaves a force of 0.11 eV/Å on a relaxed atom.", "r²SCAN": 2.0, "PBEsol": 0.0, "LAK": 5.0}, {"member": "Cl in place of Ru at the Σ7 (321)[-111] symmetric tilt boundary of RuAl (CsCl type), 3.0 per nm²", "note": "The clean boundary has 1.12 fΩ m² in r²SCAN. From its start at the searched site the grains slid by 0.3 Å, and neighbours' distances changed by up to 0.9 Å. So the boundary has changed its form, and the added resistance includes that. In r²SCAN and PBEsol and LAK this cell or the clean one lacks the second, refined self-consistent run, so their difference is less sure.", "r²SCAN": 84.0, "PBEsol": 82.0, "LAK": 82.0}, {"member": "Cl in place of Ru at the Σ9 (221)[1-10] symmetric tilt boundary of RuAl (CsCl type), 3.75 per nm²", "note": "The clean boundary has 0.85 fΩ m² in r²SCAN. From its start at the searched site the grains slid by 0.8 Å, and neighbours' distances changed by up to 0.7 Å. So the boundary has changed its form, and the added resistance includes that. In r²SCAN and PBEsol and LAK this cell or the clean one lacks the second, refined self-consistent run, so their difference is less sure.", "r²SCAN": 120.0, "PBEsol": 114.0, "LAK": 123.0}, {"member": "Cl in place of Sc at the Σ11 (113)[1-10] symmetric tilt boundary of Al3Sc (L12), 1.81 per nm²", "note": "The clean boundary has 1.74 fΩ m² in r²SCAN. In r²SCAN and PBEsol and LAK this cell or the clean one lacks the second, refined self-consistent run, so their difference is less sure.", "r²SCAN": 6.0, "PBEsol": 5.0, "LAK": 6.0}, {"member": "Cl in place of Sc at the Σ3 (112)[1-10] symmetric tilt boundary of Al3Sc (L12), 1.22 per nm²", "note": "The clean boundary has 1.78 fΩ m² in r²SCAN. In r²SCAN and PBEsol and LAK this cell or the clean one lacks the second, refined self-consistent run, so their difference is less sure. In the transmission's longer slab r²SCAN leaves a force of 0.11 eV/Å on a relaxed atom.", "r²SCAN": 8.0, "PBEsol": 8.0, "LAK": 9.0}, {"member": "Cl in place of Sc at the Σ5 (210)[001] symmetric tilt boundary of Al3Sc (L12), 0.89 per nm²", "note": "The clean boundary has 1.54 fΩ m² in r²SCAN.", "r²SCAN": 45.0, "PBEsol": 45.0, "LAK": 46.0}, {"member": "Cl in place of Sc at the Σ5 (310)[001] symmetric tilt boundary of Al3Sc (L12), 1.89 per nm²", "note": "The clean boundary has 1.79 fΩ m² in r²SCAN. In r²SCAN and PBEsol and LAK this cell or the clean one lacks the second, refined self-consistent run, so their difference is less sure.", "r²SCAN": 23.0, "PBEsol": 17.0, "LAK": 27.0}, {"member": "Cl in place of Si at the (011) twin boundary of NiSi (MnP type), 3.01 per nm²", "note": "The clean boundary has 1.84 fΩ m² in r²SCAN. In r²SCAN and PBEsol and LAK this cell or the clean one lacks the second, refined self-consistent run, so their difference is less sure.", "r²SCAN": 16.0, "PBEsol": 14.0, "LAK": 17.0}, {"member": "Cl in place of Si at the (011) twin boundary of TiSi2 (C54), 3.53 per nm²", "note": "The clean boundary has 0.824 fΩ m² in r²SCAN.", "r²SCAN": 175.0, "PBEsol": 170.0, "LAK": 188.0}, {"member": "Cl in place of Si at the (101) twin boundary of NiSi (MnP type), 1.98 per nm²", "note": "The clean boundary has 1.67 fΩ m² in r²SCAN. Few or none of the search's random starts led straight to this form, so a lower one may well exist. From its start at the searched site the grains slid by 0.3 Å, and neighbours' distances changed by up to 0.8 Å. So the boundary has changed its form, and the added resistance includes that. In r²SCAN and PBEsol and LAK this cell or the clean one lacks the second, refined self-consistent run, so their difference is less sure.", "r²SCAN": 45.0, "PBEsol": 44.0, "LAK": 47.0}, {"member": "Cl in place of Si at the (101) twin boundary of TiSi2 (C54), 2.49 per nm²", "note": "The clean boundary has 0.982 fΩ m² in r²SCAN. In r²SCAN the guest hardly binds to this boundary, if at all, so it wouldn't gather there. Its site lies 0.0 Å from the plane. In r²SCAN and PBEsol and LAK this cell or the clean one lacks the second, refined self-consistent run, so their difference is less sure.", "r²SCAN": 18.0, "PBEsol": 18.0, "LAK": 21.0}, {"member": "Cl in place of Si at the (110) twin boundary of NiSi (MnP type), 2.94 per nm²", "note": "The clean boundary has 1.17 fΩ m² in r²SCAN.", "r²SCAN": 66.0, "PBEsol": 59.0, "LAK": 70.0}, {"member": "Cl in place of Si at the (111) twin boundary of NiSi (MnP type), 2.63 per nm²", "note": "The clean boundary has 1.55 fΩ m² in r²SCAN. In r²SCAN and PBEsol and LAK this cell or the clean one lacks the second, refined self-consistent run, so their difference is less sure.", "r²SCAN": 41.0, "PBEsol": 40.0, "LAK": 41.0}, {"member": "Cl in place of Si at the (112)[1-10] symmetric tilt boundary of MoSi2 (C11b), 2.44 per nm²", "note": "The clean boundary has 14.8 fΩ m² in r²SCAN. In r²SCAN and PBEsol and LAK this cell or the clean one lacks the second, refined self-consistent run, so their difference is less sure. That matters more in this crystal. In the transmission's longer slab r²SCAN leaves a force of 0.11 eV/Å on a relaxed atom. In r²SCAN, PBEsol and LAK: a crystal has few channels. ", "r²SCAN": 2.0, "PBEsol": 3.0, "LAK": 5.0}, {"member": "Cl in place of Si at the (113) twin boundary of TiSi2 (C54), 2.79 per nm²", "note": "The clean boundary has 1.67 fΩ m² in r²SCAN. In r²SCAN and PBEsol and LAK this cell or the clean one lacks the second, refined self-consistent run, so their difference is less sure.", "r²SCAN": 45.0, "PBEsol": 43.0, "LAK": 46.0}, {"member": "Cl in place of Si at the (131) twin boundary of TiSi2 (C54), 2.74 per nm²", "note": "The clean boundary has 1.94 fΩ m² in r²SCAN. In r²SCAN and PBEsol and LAK this cell or the clean one lacks the second, refined self-consistent run, so their difference is less sure.", "r²SCAN": -4.0, "PBEsol": -3.0, "LAK": -3.0}, {"member": "Cl in place of Si at the Σ11 (113)[1-10] symmetric tilt boundary of CoSi2 (fluorite), 2.13 per nm²", "note": "The clean boundary has 1.99 fΩ m² in r²SCAN. In r²SCAN and PBEsol and LAK this cell or the clean one lacks the second, refined self-consistent run, so their difference is less sure.", "r²SCAN": 8.0, "PBEsol": 9.0, "LAK": 10.0}, {"member": "Cl in place of Si at the Σ3 (112)[1-10] symmetric tilt boundary of CoSi2 (fluorite), 2.89 per nm²", "note": "The clean boundary has 1.71 fΩ m² in r²SCAN. From its start at the searched site the grains slid by 0.6 Å, and neighbours' distances changed by up to 0.6 Å. So the boundary has changed its form, and the added resistance includes that. In r²SCAN and PBEsol and LAK this cell or the clean one lacks the second, refined self-consistent run, so their difference is less sure.", "r²SCAN": 3.0, "PBEsol": 5.0, "LAK": 2.0}, {"member": "Cl in place of Si at the Σ5 (310)[001] symmetric tilt boundary of CoSi2 (fluorite), 1.12 per nm²", "note": "The clean boundary has 2.35 fΩ m² in r²SCAN. Few or none of the search's random starts led straight to this form, so a lower one may well exist. In r²SCAN and PBEsol and LAK this cell or the clean one lacks the second, refined self-consistent run, so their difference is less sure.", "r²SCAN": 18.0, "PBEsol": 17.0, "LAK": 18.0}, {"member": "Cl in place of Si at the Σ9 (221)[1-10] symmetric tilt boundary of CoSi2 (fluorite), 2.36 per nm²", "note": "The clean boundary has 1.98 fΩ m² in r²SCAN. In r²SCAN and PBEsol and LAK this cell or the clean one lacks the second, refined self-consistent run, so their difference is less sure.", "r²SCAN": -6.0, "PBEsol": -10.0, "LAK": -4.0}, {"member": "Cl in place of Ti at the (011) twin boundary of TiSi2 (C54), 3.53 per nm²", "note": "The clean boundary has 0.827 fΩ m² in r²SCAN. In r²SCAN and PBEsol and LAK this cell or the clean one lacks the second, refined self-consistent run, so their difference is less sure.", "r²SCAN": 121.0, "PBEsol": 129.0, "LAK": 128.0}, {"member": "Cl in place of Ti at the (101) twin boundary of TiSi2 (C54), 2.49 per nm²", "note": "The clean boundary has 0.982 fΩ m² in r²SCAN. In r²SCAN and PBEsol and LAK this cell or the clean one lacks the second, refined self-consistent run, so their difference is less sure.", "r²SCAN": 120.0, "PBEsol": 114.0, "LAK": 124.0}, {"member": "Cl in place of Ti at the (113) twin boundary of TiSi2 (C54), 1.4 per nm²", "note": "The clean boundary has 1.67 fΩ m² in r²SCAN. In r²SCAN and PBEsol and LAK this cell or the clean one lacks the second, refined self-consistent run, so their difference is less sure.", "r²SCAN": 34.0, "PBEsol": 32.0, "LAK": 36.0}, {"member": "Cl in place of Ti at the (131) twin boundary of TiSi2 (C54), 2.74 per nm²", "note": "The clean boundary has 1.94 fΩ m² in r²SCAN. Its lowest form touches its own image in this narrow cell, or nearly. From its start at the searched site the grains slid by 0.3 Å, and neighbours' distances changed by up to 0.8 Å. So the boundary has changed its form, and the added resistance includes that. In r²SCAN and PBEsol and LAK this cell or the clean one lacks the second, refined self-consistent run, so their difference is less sure.", "r²SCAN": 12.0, "PBEsol": 11.0, "LAK": 13.0}], "agreement": {"margin": 3.0, "all methods": {"on_each_member's_sign": {"agree": 122, "disagree": 0, "too_close_to_tell": 14}, "on_each_pair's_order": {"agree": 8432, "disagree": 84, "too_close_to_tell": 664}}, "PBEsol against r²SCAN": {"on_each_member's_sign": {"agree": 122, "disagree": 0, "too_close_to_tell": 14}, "on_each_pair's_order": {"agree": 8596, "disagree": 10, "too_close_to_tell": 574}, "mean_difference": -5.56, "mean_absolute_difference_as_percent_of_the_mean_size": 6.3, "mean_absolute_difference_in_changes_between_members_as_percent_of_their_mean_size": 7.0}, "LAK against r²SCAN": {"on_each_member's_sign": {"agree": 126, "disagree": 0, "too_close_to_tell": 10}, "on_each_pair's_order": {"agree": 8607, "disagree": 22, "too_close_to_tell": 551}, "mean_difference": 2.28, "mean_absolute_difference_as_percent_of_the_mean_size": 3.2, "mean_absolute_difference_in_changes_between_members_as_percent_of_their_mean_size": 3.3}, "PBEsol+SOC against r²SCAN": {"on_each_member's_sign": {"agree": 15, "disagree": 0, "too_close_to_tell": 2}, "on_each_pair's_order": {"agree": 113, "disagree": 1, "too_close_to_tell": 22}, "mean_difference": -7.82, "mean_absolute_difference_as_percent_of_the_mean_size": 24.3, "mean_absolute_difference_in_changes_between_members_as_percent_of_their_mean_size": 30.1}}}]}